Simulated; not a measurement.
{"material": "C in Au at 500 K", "family": "solutes at the grain boundaries of liners, plugs and other chip metals", "design": {"metal": "Au", "solute": "C", "kelvin": 500}, "subject": "A solute's segregation to high-angle grain boundaries of a metal", "method": "The DFT code: r²SCAN with PAW at 420 eV and Gaussian smearing of 0.2 eV, extrapolated to none, with spin where the host is Co, and a starting spin on solutes that may keep one. One solute lies in a crystal of 96 to 128 atoms, or at one of three high-angle boundaries in a periodic bicrystal of 80 to 112. The learned potential PET-OMat (or PET-MAD, for Ti, and for O and F in Co, Mo and W) picks up to four sites at each, and DFT relaxes them. The boundaries' widths, the harmonic vibrations and the thermal expansion come from such a potential. White and Coghlan's isotherm combines the sites. Each energy is corrected, from DFT's stress, for the strain that the cell would release if the grain could swell or the boundary widen. The boundary's stiffness is the potential's.", "check_against_measurements": {"summary": "No usable free energy of one solute was found measured in any of these metals, so the checks are on others. On fourteen pairs in Cu, Ni, Al, Pt and Nb, the change between two solutes was 0.28 eV off, against 0.46 for predicting no change, and on ten in Fe it was 0.55 against 0.35, mostly since P and S were 1.1 and 0.7 eV too strong, with nearly every large change in the right direction. The measured values were about 0.6 of ours, so the error grows with the strength. Four pairs in hcp metals were checked, which is too few for a verdict. Ca and Y in Mg (−0.37 and −0.25 eV) were near the −0.32 and −0.27 that we derived from single boundaries' profiles (Mouhib 2024, whose own value from the peak is about −0.16, and Robson 2016). Co and Cr in Zr were too strong by 1.2 and 0.5 eV, against tracer diffusion's −0.07 and 0 (Corvalán Moya 2007), and the cause is unchecked. In an as-grown Ru film, which needn't be at equilibrium, one impurity that segregates in our calculation wasn't enriched at the boundaries (Wang and co-workers). Nothing checks the deepest site or the added volume, and the clean boundaries' energies, which the reports print, failed a check against hot metals, by threefold in W and Mo.", "properties": {"free energy of segregation to the boundaries": {"bar": "unchecked", "least_change_taken_as_resolved": "0.7 eV"}}, "failed": {"a clean boundary's energy": "an error in a change of 0.60 in the logarithm, against a bar of 0.30 and 0.50 for predicting no change"}}, "limits": "Three ordered boundaries stand for a polycrystal's. The sites fill independently, so solutes neither attract nor repel one another, beyond their own images 5 to 10 Å away. Whether the solute would dissolve or precipitate isn't tested. A site is set aside if the boundary rebuilds around it and stays so without the solute. In the small cell one grain can slide about 1 Å towards a solute. Such sites are kept, and their number is rough. A solute with no preference comes out near −0.05 eV, since the sites that are counted can make several monolayers. The boundaries in Ti, hcp Co and Au include twins or other boundaries of low energy, since some that are more general rebuild in the potential. r²SCAN in the DFT code gives hcp Co a fault of −75 mJ/m², against a measured 27 (Korner 1983), and magnetises Pd, which is held nonmagnetic here. The causes are unchecked. A solute with spin starts from one state in each cell, and no lower one is sought. In test cells of non-magnetic metals, of which only Cu's had a grain boundary, other starts lowered none by more than 0.13 eV, except Co in Au (0.7 eV). At the twist boundaries of Ti and hcp Co, the k-mesh lacks some of the cell's symmetry along its long axis, which the DFT code may warn of. The effect wasn't measured.", "values": [{"property": "volume that one dissolved atom adds", "value": 14.016, "unit": "Å³"}, {"property": "free energy of segregation to the boundaries", "value": -0.33, "unit": "eV"}, {"property": "segregation energy at the deepest site that was calculated", "value": -0.518, "unit": "eV"}], "free_energy_of_segregation_eV_by_kelvin": {"400": -0.357, "500": -0.33, "600": -0.301, "700": -0.271, "800": -0.24, "900": -0.208}, "report": "Au is fcc here, with a = 4.124 Å and a bulk modulus of 153 GPa.\nIn the grain, C (interstitial, 4 neighbours at 2.03 Å and the next at 3.44) changes the volume by +14.02 Å³, or +80% of one Au atom's. The learned potential PET-OMat relaxed that cell, and r²SCAN relaxed it further.\nAnother site there (interstitial, 6 neighbours at 2.18 Å and the next at 3.60) is 0.20 eV higher.\nThe energy to move one C from the grain to each site, without vibrations, so that a negative one attracts it. The learned potential PET-OMat picked and first relaxed these sites, and r²SCAN in the DFT code relaxed them further wherever its forces asked for that. A site's number names a place in that clean boundary, and is the same for every solute in this metal. Its count can take in other sites that are nearly alike.\n  Σ9(221) tilt, clean 0.28 J/m² at 0 K:\n    -0.33 eV, counted as 3.9 sites/nm² (in place of one Au, 1.4 Å from site 3, with like sites only 2.92 Å apart, 4 neighbours at 2.03–2.10 Å and the next at 3.22)\n    -0.31 eV, counted as 7.8 sites/nm² (interstitial, with like sites only 2.91 Å apart, 5 neighbours at 2.14–2.21 Å and the next at 2.89)\n    -0.06 eV, counted as 7.8 sites/nm² (interstitial, with like sites only 2.91 Å apart, 6 neighbours at 2.13–2.22 Å and the next at 3.59)\n  Σ11(113) tilt, clean 0.12 J/m² at 0 K:\n    -0.52 eV, counted as 7.1 sites/nm² (interstitial, with like sites only 2.92 Å apart, 5 neighbours at 2.07–2.15 Å and the next at 3.45)\n    -0.24 eV, counted as 7.1 sites/nm² (interstitial, with like sites only 2.92 Å apart, 4 neighbours at 2.03–2.05 Å and the next at 2.97)\n    -0.00 eV, counted as 7.1 sites/nm² (in place of one Au, 1.4 Å from site 1, with like sites only 2.75 Å apart, 5 neighbours at 2.08–2.14 Å and the next at 3.45)\n  Σ5(100) twist, clean 0.32 J/m² at 0 K:\n    -0.50 eV, counted as 4.7 sites/nm² (in place of one Au, 1.3 Å from site 1, with like sites only 2.70 Å apart, 4 neighbours at 2.03–2.10 Å and the next at 3.16)\n    -0.43 eV, counted as 9.4 sites/nm² (interstitial, 5 neighbours at 2.13–2.26 Å and the next at 2.94)\n    -0.29 eV, counted as 9.4 sites/nm² (interstitial, 5 neighbours at 2.08–2.25 Å and the next at 2.81)\n    Sites set aside, since the metal stayed rebuilt in the potential once the solute was gone: 4.\nTo the three boundaries together, at 500 K and a quarter of a monolayer, the free energy of segregation is -0.33 eV. It would be -0.41 without the vibrations and thermal expansion, which are the learned potential's, on the structures that it relaxed.", "cells": [{"cell": "clean grain", "dft_version": "0.2.0", "k_mesh": [6, 6, 6], "energy_eV": -1421658.4147126144, "stress_GPa": [[-0.0061, 0.0, 0.0], [0.0, -0.0061, 0.0], [0.0, 0.0, -0.0061]], "total_site_moment_bohr_magnetons": 0.0, "start_made_by": "the ideal lattice", "start_angstrom": {"symbols": ["Au", "Au", "Au", "Au", "Au", "Au", "Au", "Au", "Au", "Au", "Au", "Au", "Au", "Au", "Au", "Au", "Au", "Au", "Au", "Au", "Au", "Au", "Au", "Au", "Au", "Au", "Au", "Au", "Au", "Au", "Au", "Au", "Au", "Au", "Au", "Au", "Au", "Au", "Au", "Au", "Au", "Au", "Au", "Au", "Au", "Au", "Au", "Au", "Au", "Au", "Au", "Au", "Au", "Au", "Au", "Au", "Au", "Au", "Au", "Au", "Au", "Au", "Au", "Au", "Au", "Au", "Au", "Au", "Au", "Au", "Au", "Au", "Au", "Au", "Au", "Au", "Au", "Au", "Au", "Au", "Au", "Au", "Au", "Au", "Au", "Au", "Au", "Au", "Au", "Au", "Au", "Au", "Au", "Au", "Au", "Au", "Au", "Au", "Au", "Au", "Au", "Au", "Au", "Au", "Au", "Au", "Au", "Au"], "cell": [[12.3729, 0.0, 0.0], [0.0, 12.3729, 0.0], [0.0, 0.0, 12.3729]], "positions": [[0.0, 0.0, 0.0], [0.0, 2.06215, 2.06215], [2.06215, 0.0, 2.06215], [2.06215, 2.06215, 0.0], [0.0, 0.0, 4.1243], [0.0, 2.06215, 6.18645], [2.06215, 0.0, 6.18645], [2.06215, 2.06215, 4.1243], [0.0, 0.0, 8.2486], [0.0, 2.06215, 10.31075], [2.06215, 0.0, 10.31075], [2.06215, 2.06215, 8.2486], [0.0, 4.1243, 0.0], [0.0, 6.18645, 2.06215], [2.06215, 4.1243, 2.06215], [2.06215, 6.18645, 0.0], [0.0, 4.1243, 4.1243], [0.0, 6.18645, 6.18645], [2.06215, 4.1243, 6.18645], [2.06215, 6.18645, 4.1243], [0.0, 4.1243, 8.2486], [0.0, 6.18645, 10.31075], [2.06215, 4.1243, 10.31075], [2.06215, 6.18645, 8.2486], [0.0, 8.2486, 0.0], [0.0, 10.31075, 2.06215], [2.06215, 8.2486, 2.06215], [2.06215, 10.31075, 0.0], [0.0, 8.2486, 4.1243], [0.0, 10.31075, 6.18645], [2.06215, 8.2486, 6.18645], [2.06215, 10.31075, 4.1243], [0.0, 8.2486, 8.2486], [0.0, 10.31075, 10.31075], [2.06215, 8.2486, 10.31075], [2.06215, 10.31075, 8.2486], [4.1243, 0.0, 0.0], [4.1243, 2.06215, 2.06215], [6.18645, 0.0, 2.06215], [6.18645, 2.06215, 0.0], [4.1243, 0.0, 4.1243], [4.1243, 2.06215, 6.18645], [6.18645, 0.0, 6.18645], [6.18645, 2.06215, 4.1243], [4.1243, 0.0, 8.2486], [4.1243, 2.06215, 10.31075], [6.18645, 0.0, 10.31075], [6.18645, 2.06215, 8.2486], [4.1243, 4.1243, 0.0], [4.1243, 6.18645, 2.06215], [6.18645, 4.1243, 2.06215], [6.18645, 6.18645, 0.0], [4.1243, 4.1243, 4.1243], [4.1243, 6.18645, 6.18645], [6.18645, 4.1243, 6.18645], [6.18645, 6.18645, 4.1243], [4.1243, 4.1243, 8.2486], [4.1243, 6.18645, 10.31075], [6.18645, 4.1243, 10.31075], [6.18645, 6.18645, 8.2486], [4.1243, 8.2486, 0.0], [4.1243, 10.31075, 2.06215], [6.18645, 8.2486, 2.06215], [6.18645, 10.31075, 0.0], [4.1243, 8.2486, 4.1243], [4.1243, 10.31075, 6.18645], [6.18645, 8.2486, 6.18645], [6.18645, 10.31075, 4.1243], [4.1243, 8.2486, 8.2486], [4.1243, 10.31075, 10.31075], [6.18645, 8.2486, 10.31075], [6.18645, 10.31075, 8.2486], [8.2486, 0.0, 0.0], [8.2486, 2.06215, 2.06215], [10.31075, 0.0, 2.06215], [10.31075, 2.06215, 0.0], [8.2486, 0.0, 4.1243], [8.2486, 2.06215, 6.18645], [10.31075, 0.0, 6.18645], [10.31075, 2.06215, 4.1243], [8.2486, 0.0, 8.2486], [8.2486, 2.06215, 10.31075], [10.31075, 0.0, 10.31075], [10.31075, 2.06215, 8.2486], [8.2486, 4.1243, 0.0], [8.2486, 6.18645, 2.06215], [10.31075, 4.1243, 2.06215], [10.31075, 6.18645, 0.0], [8.2486, 4.1243, 4.1243], [8.2486, 6.18645, 6.18645], [10.31075, 4.1243, 6.18645], [10.31075, 6.18645, 4.1243], [8.2486, 4.1243, 8.2486], [8.2486, 6.18645, 10.31075], [10.31075, 4.1243, 10.31075], [10.31075, 6.18645, 8.2486], [8.2486, 8.2486, 0.0], [8.2486, 10.31075, 2.06215], [10.31075, 8.2486, 2.06215], [10.31075, 10.31075, 0.0], [8.2486, 8.2486, 4.1243], [8.2486, 10.31075, 6.18645], [10.31075, 8.2486, 6.18645], [10.31075, 10.31075, 4.1243], [8.2486, 8.2486, 8.2486], [8.2486, 10.31075, 10.31075], [10.31075, 8.2486, 10.31075], [10.31075, 10.31075, 8.2486]]}, "relaxed_by_dft_angstrom": {"symbols": ["Au", "Au", "Au", "Au", "Au", "Au", "Au", "Au", "Au", "Au", "Au", "Au", "Au", "Au", "Au", "Au", "Au", "Au", "Au", "Au", "Au", "Au", "Au", "Au", "Au", "Au", "Au", "Au", "Au", "Au", "Au", "Au", "Au", "Au", "Au", "Au", "Au", "Au", "Au", "Au", "Au", "Au", "Au", "Au", "Au", "Au", "Au", "Au", "Au", "Au", "Au", "Au", "Au", "Au", "Au", "Au", "Au", "Au", "Au", "Au", "Au", "Au", "Au", "Au", "Au", "Au", "Au", "Au", "Au", "Au", "Au", "Au", "Au", "Au", "Au", "Au", "Au", "Au", "Au", "Au", "Au", "Au", "Au", "Au", "Au", "Au", "Au", "Au", "Au", "Au", "Au", "Au", "Au", "Au", "Au", "Au", "Au", "Au", "Au", "Au", "Au", "Au", "Au", "Au", "Au", "Au", "Au", "Au"], "cell": [[12.3729, 0.0, 0.0], [0.0, 12.3729, 0.0], [0.0, 0.0, 12.3729]], "positions": [[0.0, 0.0, 0.0], [0.0, 2.06215, 2.06215], [2.06215, 0.0, 2.06215], [2.06215, 2.06215, 0.0], [0.0, 0.0, 4.1243], [0.0, 2.06215, 6.18645], [2.06215, 0.0, 6.18645], [2.06215, 2.06215, 4.1243], [0.0, 0.0, 8.2486], [0.0, 2.06215, 10.31075], [2.06215, 0.0, 10.31075], [2.06215, 2.06215, 8.2486], [0.0, 4.1243, 0.0], [0.0, 6.18645, 2.06215], [2.06215, 4.1243, 2.06215], [2.06215, 6.18645, 0.0], [0.0, 4.1243, 4.1243], [0.0, 6.18645, 6.18645], [2.06215, 4.1243, 6.18645], [2.06215, 6.18645, 4.1243], [0.0, 4.1243, 8.2486], [0.0, 6.18645, 10.31075], [2.06215, 4.1243, 10.31075], [2.06215, 6.18645, 8.2486], [0.0, 8.2486, 0.0], [0.0, 10.31075, 2.06215], [2.06215, 8.2486, 2.06215], [2.06215, 10.31075, 0.0], [0.0, 8.2486, 4.1243], [0.0, 10.31075, 6.18645], [2.06215, 8.2486, 6.18645], [2.06215, 10.31075, 4.1243], [0.0, 8.2486, 8.2486], [0.0, 10.31075, 10.31075], [2.06215, 8.2486, 10.31075], [2.06215, 10.31075, 8.2486], [4.1243, 0.0, 0.0], [4.1243, 2.06215, 2.06215], [6.18645, 0.0, 2.06215], [6.18645, 2.06215, 0.0], [4.1243, 0.0, 4.1243], [4.1243, 2.06215, 6.18645], [6.18645, 0.0, 6.18645], [6.18645, 2.06215, 4.1243], [4.1243, 0.0, 8.2486], [4.1243, 2.06215, 10.31075], [6.18645, 0.0, 10.31075], [6.18645, 2.06215, 8.2486], [4.1243, 4.1243, 0.0], [4.1243, 6.18645, 2.06215], [6.18645, 4.1243, 2.06215], [6.18645, 6.18645, 0.0], [4.1243, 4.1243, 4.1243], [4.1243, 6.18645, 6.18645], [6.18645, 4.1243, 6.18645], [6.18645, 6.18645, 4.1243], [4.1243, 4.1243, 8.2486], [4.1243, 6.18645, 10.31075], [6.18645, 4.1243, 10.31075], [6.18645, 6.18645, 8.2486], [4.1243, 8.2486, 0.0], [4.1243, 10.31075, 2.06215], [6.18645, 8.2486, 2.06215], [6.18645, 10.31075, 0.0], [4.1243, 8.2486, 4.1243], [4.1243, 10.31075, 6.18645], [6.18645, 8.2486, 6.18645], [6.18645, 10.31075, 4.1243], [4.1243, 8.2486, 8.2486], [4.1243, 10.31075, 10.31075], [6.18645, 8.2486, 10.31075], [6.18645, 10.31075, 8.2486], [8.2486, 0.0, 0.0], [8.2486, 2.06215, 2.06215], [10.31075, 0.0, 2.06215], [10.31075, 2.06215, 0.0], [8.2486, 0.0, 4.1243], [8.2486, 2.06215, 6.18645], [10.31075, 0.0, 6.18645], [10.31075, 2.06215, 4.1243], [8.2486, 0.0, 8.2486], [8.2486, 2.06215, 10.31075], [10.31075, 0.0, 10.31075], [10.31075, 2.06215, 8.2486], [8.2486, 4.1243, 0.0], [8.2486, 6.18645, 2.06215], [10.31075, 4.1243, 2.06215], [10.31075, 6.18645, 0.0], [8.2486, 4.1243, 4.1243], [8.2486, 6.18645, 6.18645], [10.31075, 4.1243, 6.18645], [10.31075, 6.18645, 4.1243], [8.2486, 4.1243, 8.2486], [8.2486, 6.18645, 10.31075], [10.31075, 4.1243, 10.31075], [10.31075, 6.18645, 8.2486], [8.2486, 8.2486, 0.0], [8.2486, 10.31075, 2.06215], [10.31075, 8.2486, 2.06215], [10.31075, 10.31075, 0.0], [8.2486, 8.2486, 4.1243], [8.2486, 10.31075, 6.18645], [10.31075, 8.2486, 6.18645], [10.31075, 10.31075, 4.1243], [8.2486, 8.2486, 8.2486], [8.2486, 10.31075, 10.31075], [10.31075, 8.2486, 10.31075], [10.31075, 10.31075, 8.2486]]}}, {"cell": "grain with one C", "site": "interstitial, 4 neighbours at 2.03 Å and the next at 3.44", "energy_from_the_grain_eV": 0.0, "k_mesh": [6, 6, 6], "energy_eV": -1421905.7483604385, "stress_GPa": [[-1.1368, -0.0, -0.0], [-0.0, -1.1368, 0.0], [-0.0, 0.0, -1.1368]], "total_site_moment_bohr_magnetons": 0.0, "start_made_by": "relaxation in the learned potential PET-OMat", "start_angstrom": {"symbols": ["Au", "Au", "Au", "Au", "Au", "Au", "Au", "Au", "Au", "Au", "Au", "Au", "Au", "Au", "Au", "Au", "Au", "Au", "Au", "Au", "Au", "Au", "Au", "Au", "Au", "Au", "Au", "Au", "Au", "Au", "Au", "Au", "Au", "Au", "Au", "Au", "Au", "Au", "Au", "Au", "Au", "Au", "Au", "Au", "Au", "Au", "Au", "Au", "Au", "Au", "Au", "Au", "Au", "Au", "Au", "Au", "Au", "Au", "Au", "Au", "Au", "Au", "Au", "Au", "Au", "Au", "Au", "Au", "Au", "Au", "Au", "Au", "Au", "Au", "Au", "Au", "Au", "Au", "Au", "Au", "Au", "Au", "Au", "Au", "Au", "Au", "Au", "Au", "Au", "Au", "Au", "Au", "Au", "Au", "Au", "Au", "Au", "Au", "Au", "Au", "Au", "Au", "Au", "Au", "Au", "Au", "Au", "Au", "C"], "cell": [[12.3729, 0.0, 0.0], [0.0, 12.3729, 0.0], [0.0, 0.0, 12.3729]], "positions": [[-0.135918, -0.134446, -0.131814], [-0.135918, 2.202258, 2.204891], [2.200786, -0.134446, 2.204891], [2.200786, 2.202258, -0.131814], [-0.00356, -0.002088, 4.158431], [-0.003659, 2.069999, 6.199403], [2.068527, -0.002187, 6.199403], [2.068428, 2.0699, 4.158431], [-0.003659, -0.002187, 8.246574], [-0.00356, 2.0699, 10.287545], [2.068428, -0.002088, 10.287545], [2.068527, 2.069999, 8.246574], [-0.00356, 4.155799, 0.000544], [-0.003659, 6.196771, 2.072631], [2.068428, 4.155799, 2.072532], [2.068527, 6.196771, 0.000445], [-0.023748, 4.185122, 4.187754], [-0.004325, 6.202544, 6.205176], [2.063558, 4.132172, 6.196782], [2.063558, 6.19415, 4.134804], [0.00131, 4.132172, 8.249195], [0.00131, 6.19415, 10.311173], [2.088616, 4.185122, 10.258222], [2.069192, 6.202544, 8.240801], [-0.003659, 8.243942, 0.000445], [-0.00356, 10.284913, 2.072532], [2.068527, 8.243942, 2.072631], [2.068428, 10.284913, 0.000544], [0.00131, 8.246562, 4.134804], [0.00131, 10.308541, 6.196782], [2.069192, 8.238169, 6.205176], [2.088616, 10.25559, 4.187754], [-0.004325, 8.238169, 8.240801], [-0.023748, 10.25559, 10.258222], [2.063558, 8.246562, 10.311173], [2.063558, 10.308541, 8.249195], [4.154327, -0.002088, 0.000544], [4.154327, 2.0699, 2.072532], [6.195298, -0.002187, 2.072631], [6.195298, 2.069999, 0.000445], [4.18365, -0.022276, 4.187754], [4.1307, 2.06503, 6.196782], [6.201072, -0.002852, 6.205176], [6.192678, 2.06503, 4.134804], [4.1307, 0.002782, 8.249195], [4.18365, 2.090088, 10.258222], [6.192678, 0.002782, 10.311173], [6.201072, 2.070665, 8.240801], [4.18365, 4.185122, -0.019644], [4.1307, 6.19415, 2.067662], [6.192678, 4.132172, 2.067662], [6.201072, 6.202544, -0.00022], [4.115806, 4.117278, 4.11991], [4.128536, 6.183225, 6.185857], [6.181753, 4.130008, 6.185857], [6.181753, 6.183225, 4.13264], [4.142419, 4.143891, 8.22791], [4.142419, 6.215434, 10.299453], [6.213962, 4.143891, 10.299453], [6.194075, 6.195547, 8.247797], [4.1307, 8.246562, 0.005414], [4.18365, 10.25559, 2.09272], [6.201072, 8.238169, 2.073297], [6.192678, 10.308541, 0.005414], [4.142419, 8.225278, 4.146523], [4.142419, 10.296821, 6.218066], [6.194075, 8.245165, 6.198179], [6.213962, 10.296821, 4.146523], [4.128536, 8.257487, 8.26012], [4.115806, 10.323434, 10.326066], [6.181753, 8.257487, 10.313336], [6.181753, 10.310704, 8.26012], [8.24247, -0.002187, 0.000445], [8.24247, 2.069999, 2.072631], [10.283441, -0.002088, 2.072532], [10.283441, 2.0699, 0.000544], [8.24509, 0.002782, 4.134804], [8.236696, 2.070665, 6.205176], [10.307068, 0.002782, 6.196782], [10.254118, 2.090088, 4.187754], [8.236696, -0.002852, 8.240801], [8.24509, 2.06503, 10.311173], [10.254118, -0.022276, 10.258222], [10.307068, 2.06503, 8.249195], [8.24509, 4.132172, 0.005414], [8.236696, 6.202544, 2.073297], [10.254118, 4.185122, 2.09272], [10.307068, 6.19415, 0.005414], [8.223806, 4.143891, 4.146523], [8.243693, 6.195547, 6.198179], [10.295349, 4.143891, 6.218066], [10.295349, 6.215434, 4.146523], [8.256015, 4.130008, 8.26012], [8.256015, 6.183225, 10.313336], [10.321962, 4.117278, 10.326066], [10.309232, 6.183225, 8.26012], [8.236696, 8.238169, -0.00022], [8.24509, 10.308541, 2.067662], [10.307068, 8.246562, 2.067662], [10.254118, 10.25559, -0.019644], [8.256015, 8.257487, 4.13264], [8.256015, 10.310704, 6.185857], [10.309232, 8.257487, 6.185857], [10.321962, 10.323434, 4.11991], [8.243693, 8.245165, 8.247797], [8.223806, 10.296821, 10.299453], [10.295349, 8.225278, 10.299453], [10.295349, 10.296821, 8.22791], [1.032434, 1.033906, 1.036538]]}, "relaxed_by_dft_angstrom": {"symbols": ["Au", "Au", "Au", "Au", "Au", "Au", "Au", "Au", "Au", "Au", "Au", "Au", "Au", "Au", "Au", "Au", "Au", "Au", "Au", "Au", "Au", "Au", "Au", "Au", "Au", "Au", "Au", "Au", "Au", "Au", "Au", "Au", "Au", "Au", "Au", "Au", "Au", "Au", "Au", "Au", "Au", "Au", "Au", "Au", "Au", "Au", "Au", "Au", "Au", "Au", "Au", "Au", "Au", "Au", "Au", "Au", "Au", "Au", "Au", "Au", "Au", "Au", "Au", "Au", "Au", "Au", "Au", "Au", "Au", "Au", "Au", "Au", "Au", "Au", "Au", "Au", "Au", "Au", "Au", "Au", "Au", "Au", "Au", "Au", "Au", "Au", "Au", "Au", "Au", "Au", "Au", "Au", "Au", "Au", "Au", "Au", "Au", "Au", "Au", "Au", "Au", "Au", "Au", "Au", "Au", "Au", "Au", "Au", "C"], "cell": [[12.3729, 0.0, 0.0], [0.0, 12.3729, 0.0], [0.0, 0.0, 12.3729]], "positions": [[-0.139072, -0.1376, -0.134967], [-0.139072, 2.205412, 2.208044], [2.20394, -0.1376, 2.208044], [2.20394, 2.205412, -0.134967], [-0.001217, 0.000255, 4.153505], [-0.003011, 2.069351, 6.198146], [2.067879, -0.001539, 6.198146], [2.066085, 2.067557, 4.153505], [-0.003011, -0.001539, 8.24783], [-0.001217, 2.067557, 10.292471], [2.066085, 0.000255, 10.292471], [2.067879, 2.069351, 8.24783], [-0.001217, 4.150873, 0.002887], [-0.003011, 6.195514, 2.071983], [2.066085, 4.150873, 2.070189], [2.067879, 6.195514, 0.001093], [-0.020978, 4.184656, 4.187288], [-0.003205, 6.203084, 6.205716], [2.064272, 4.13026, 6.194629], [2.064272, 6.191997, 4.132892], [0.000595, 4.13026, 8.251348], [0.000595, 6.191997, 10.313084], [2.085846, 4.184656, 10.258688], [2.068073, 6.203084, 8.24026], [-0.003011, 8.245198, 0.001093], [-0.001217, 10.289839, 2.070189], [2.067879, 8.245198, 2.071983], [2.066085, 10.289839, 0.002887], [0.000595, 8.248716, 4.132892], [0.000595, 10.310452, 6.194629], [2.068073, 8.237628, 6.205716], [2.085846, 10.256056, 4.187288], [-0.003205, 8.237628, 8.24026], [-0.020978, 10.256056, 10.258688], [2.064272, 8.248716, 10.313084], [2.064272, 10.310452, 8.251348], [4.149401, 0.000255, 0.002887], [4.149401, 2.067557, 2.070189], [6.194042, -0.001539, 2.071983], [6.194042, 2.069351, 0.001093], [4.183184, -0.019505, 4.187288], [4.128788, 2.065745, 6.194629], [6.201612, -0.001733, 6.205716], [6.190524, 2.065745, 4.132892], [4.128788, 0.002068, 8.251348], [4.183184, 2.087318, 10.258688], [6.190524, 0.002068, 10.313084], [6.201612, 2.069545, 8.24026], [4.183184, 4.184656, -0.016873], [4.128788, 6.191997, 2.068377], [6.190524, 4.13026, 2.068377], [6.201612, 6.203084, 0.0009], [4.116639, 4.118111, 4.120743], [4.129162, 6.184917, 6.187549], [6.183445, 4.130634, 6.187549], [6.183445, 6.184917, 4.133266], [4.139975, 4.141447, 8.230783], [4.139975, 6.212562, 10.301897], [6.21109, 4.141447, 10.301897], [6.192555, 6.194027, 8.249317], [4.128788, 8.248716, 0.0047], [4.183184, 10.256056, 2.08995], [6.201612, 8.237628, 2.072177], [6.190524, 10.310452, 0.0047], [4.139975, 8.228151, 4.14408], [4.139975, 10.299265, 6.215194], [6.192555, 8.246685, 6.19666], [6.21109, 10.299265, 4.14408], [4.129162, 8.255795, 8.258428], [4.116639, 10.322601, 10.325233], [6.183445, 8.255795, 10.31271], [6.183445, 10.310078, 8.258428], [8.243726, -0.001539, 0.001093], [8.243726, 2.069351, 2.071983], [10.288367, 0.000255, 2.070189], [10.288367, 2.067557, 0.002887], [8.247243, 0.002068, 4.132892], [8.236156, 2.069545, 6.205716], [10.30898, 0.002068, 6.194629], [10.254584, 2.087318, 4.187288], [8.236156, -0.001733, 8.24026], [8.247243, 2.065745, 10.313084], [10.254584, -0.019505, 10.258688], [10.30898, 2.065745, 8.251348], [8.247243, 4.13026, 0.0047], [8.236156, 6.203084, 2.072177], [10.254584, 4.184656, 2.08995], [10.30898, 6.191997, 0.0047], [8.226678, 4.141447, 4.14408], [8.245213, 6.194027, 6.19666], [10.297793, 4.141447, 6.215194], [10.297793, 6.212562, 4.14408], [8.254323, 4.130634, 8.258428], [8.254323, 6.184917, 10.31271], [10.321129, 4.118111, 10.325233], [10.308606, 6.184917, 8.258428], [8.236156, 8.237628, 0.0009], [8.247243, 10.310452, 2.068377], [10.30898, 8.248716, 2.068377], [10.254584, 10.256056, -0.016873], [8.254323, 8.255795, 4.133266], [8.254323, 10.310078, 6.187549], [10.308606, 8.255795, 6.187549], [10.321129, 10.322601, 4.120743], [8.245213, 8.246685, 8.249317], [8.226678, 10.299265, 10.301897], [10.297793, 8.228151, 10.301897], [10.297793, 10.299265, 8.230783], [1.032434, 1.033906, 1.036538]]}}, {"cell": "grain with one C", "site": "interstitial, 6 neighbours at 2.18 Å and the next at 3.60", "energy_from_the_grain_eV": 0.198, "k_mesh": [6, 6, 6], "energy_eV": -1421905.570939244, "stress_GPa": [[-0.8765, -0.0, -0.0], [-0.0, -0.8765, -0.0], [-0.0, -0.0, -0.8765]], "total_site_moment_bohr_magnetons": 0.0, "start_made_by": "relaxation in the learned potential PET-OMat", "start_angstrom": {"symbols": ["Au", "Au", "Au", "Au", "Au", "Au", "Au", "Au", "Au", "Au", "Au", "Au", "Au", "Au", "Au", "Au", "Au", "Au", "Au", "Au", "Au", "Au", "Au", "Au", "Au", "Au", "Au", "Au", "Au", "Au", "Au", "Au", "Au", "Au", "Au", "Au", "Au", "Au", "Au", "Au", "Au", "Au", "Au", "Au", "Au", "Au", "Au", "Au", "Au", "Au", "Au", "Au", "Au", "Au", "Au", "Au", "Au", "Au", "Au", "Au", "Au", "Au", "Au", "Au", "Au", "Au", "Au", "Au", "Au", "Au", "Au", "Au", "Au", "Au", "Au", "Au", "Au", "Au", "Au", "Au", "Au", "Au", "Au", "Au", "Au", "Au", "Au", "Au", "Au", "Au", "Au", "Au", "Au", "Au", "Au", "Au", "Au", "Au", "Au", "Au", "Au", "Au", "Au", "Au", "Au", "Au", "Au", "Au", "C"], "cell": [[12.3729, 0.0, 0.0], [0.0, 12.3729, 0.0], [0.0, 0.0, 12.3729]], "positions": [[-0.097626, 0.002831, 0.005463], [-0.020977, 2.087317, 2.089949], [2.063509, 0.002831, 2.166598], [2.063509, 2.163966, 0.005463], [-0.011409, 0.002831, 4.15261], [-0.007928, 2.074267, 6.191913], [2.063509, 0.002831, 6.191913], [2.063509, 2.077749, 4.15261], [-0.011409, 0.002831, 8.231217], [-0.020977, 2.087317, 10.293877], [2.063509, 0.002831, 10.217228], [2.063509, 2.077749, 8.231217], [-0.011409, 4.149977, 0.005463], [-0.007928, 6.189281, 2.0769], [2.063509, 4.149977, 2.080381], [2.063509, 6.189281, 0.005463], [-0.001548, 4.134619, 4.137251], [-0.00336, 6.189281, 6.191913], [2.063509, 4.133419, 6.191913], [2.063509, 6.189281, 4.136052], [-0.001548, 4.134619, 8.246575], [-0.007928, 6.189281, 10.306927], [2.063509, 4.149977, 10.303445], [2.063509, 6.189281, 8.247775], [-0.011409, 8.228585, 0.005463], [-0.020977, 10.291245, 2.089949], [2.063509, 8.228585, 2.080381], [2.063509, 10.214596, 0.005463], [-0.001548, 8.243943, 4.137251], [-0.007928, 10.304295, 6.191913], [2.063509, 8.245143, 6.191913], [2.063509, 10.300813, 4.15261], [-0.001548, 8.243943, 8.246575], [-0.020977, 10.291245, 10.293877], [2.063509, 8.228585, 10.303445], [2.063509, 10.300813, 8.231217], [4.224644, 0.002831, 0.005463], [4.147995, 2.087317, 2.089949], [6.210655, 0.002831, 2.080381], [6.210655, 2.077749, 0.005463], [4.138427, 0.002831, 4.15261], [4.134945, 2.074267, 6.191913], [6.194097, 0.002831, 6.191913], [6.195297, 2.067888, 4.137251], [4.138427, 0.002831, 8.231217], [4.147995, 2.087317, 10.293877], [6.210655, 0.002831, 10.303445], [6.195297, 2.067888, 8.246575], [4.138427, 4.149977, 0.005463], [4.134945, 6.189281, 2.0769], [6.195297, 4.134619, 2.07052], [6.194097, 6.189281, 0.005463], [4.128566, 4.134619, 4.137251], [4.130378, 6.189281, 6.191913], [6.191368, 4.13069, 6.191913], [6.191368, 6.189281, 4.133322], [4.128566, 4.134619, 8.246575], [4.134945, 6.189281, 10.306927], [6.195297, 4.134619, 10.313306], [6.191368, 6.189281, 8.250504], [4.138427, 8.228585, 0.005463], [4.147995, 10.291245, 2.089949], [6.195297, 8.243943, 2.07052], [6.210655, 10.300813, 0.005463], [4.128566, 8.243943, 4.137251], [4.134945, 10.304295, 6.191913], [6.191368, 8.247872, 6.191913], [6.195297, 10.310674, 4.137251], [4.128566, 8.243943, 8.246575], [4.147995, 10.291245, 10.293877], [6.195297, 8.243943, 10.313306], [6.195297, 10.310674, 8.246575], [8.249959, 0.002831, 0.005463], [8.249959, 2.074267, 2.0769], [10.289262, 0.002831, 2.080381], [10.289262, 2.077749, 0.005463], [8.249959, 0.002831, 4.136052], [8.249959, 2.0697, 6.191913], [10.30582, 0.002831, 6.191913], [10.304621, 2.067888, 4.137251], [8.249959, 0.002831, 8.247775], [8.249959, 2.074267, 10.306927], [10.289262, 0.002831, 10.303445], [10.304621, 2.067888, 8.246575], [8.249959, 4.133419, 0.005463], [8.249959, 6.189281, 2.072332], [10.304621, 4.134619, 2.07052], [10.30582, 6.189281, 0.005463], [8.249959, 4.13069, 4.133322], [8.249959, 6.189281, 6.191913], [10.30855, 4.13069, 6.191913], [10.30855, 6.189281, 4.133322], [8.249959, 4.13069, 8.250504], [8.249959, 6.189281, 10.311494], [10.304621, 4.134619, 10.313306], [10.30855, 6.189281, 8.250504], [8.249959, 8.245143, 0.005463], [8.249959, 10.304295, 2.0769], [10.304621, 8.243943, 2.07052], [10.289262, 10.300813, 0.005463], [8.249959, 8.247872, 4.133322], [8.249959, 10.308862, 6.191913], [10.30855, 8.247872, 6.191913], [10.304621, 10.310674, 4.137251], [8.249959, 8.247872, 8.250504], [8.249959, 10.304295, 10.306927], [10.304621, 8.243943, 10.313306], [10.304621, 10.310674, 8.246575], [2.063509, 0.002831, 0.005463]]}, "relaxed_by_dft_angstrom": {"symbols": ["Au", "Au", "Au", "Au", "Au", "Au", "Au", "Au", "Au", "Au", "Au", "Au", "Au", "Au", "Au", "Au", "Au", "Au", "Au", "Au", "Au", "Au", "Au", "Au", "Au", "Au", "Au", "Au", "Au", "Au", "Au", "Au", "Au", "Au", "Au", "Au", "Au", "Au", "Au", "Au", "Au", "Au", "Au", "Au", "Au", "Au", "Au", "Au", "Au", "Au", "Au", "Au", "Au", "Au", "Au", "Au", "Au", "Au", "Au", "Au", "Au", "Au", "Au", "Au", "Au", "Au", "Au", "Au", "Au", "Au", "Au", "Au", "Au", "Au", "Au", "Au", "Au", "Au", "Au", "Au", "Au", "Au", "Au", "Au", "Au", "Au", "Au", "Au", "Au", "Au", "Au", "Au", "Au", "Au", "Au", "Au", "Au", "Au", "Au", "Au", "Au", "Au", "Au", "Au", "Au", "Au", "Au", "Au", "C"], "cell": [[12.3729, 0.0, 0.0], [0.0, 12.3729, 0.0], [0.0, 0.0, 12.3729]], "positions": [[-0.118358, 0.002831, 0.005463], [-0.014174, 2.080513, 2.083146], [2.063509, 0.002831, 2.18733], [2.063509, 2.184698, 0.005463], [-0.01676, 0.002831, 4.156977], [-0.008006, 2.074346, 6.191913], [2.063509, 0.002831, 6.191913], [2.063509, 2.0831, 4.156977], [-0.01676, 0.002831, 8.226849], [-0.014174, 2.080513, 10.300681], [2.063509, 0.002831, 10.196496], [2.063509, 2.0831, 8.226849], [-0.01676, 4.154345, 0.005463], [-0.008006, 6.189281, 2.076978], [2.063509, 4.154345, 2.085732], [2.063509, 6.189281, 0.005463], [-0.003559, 4.132315, 4.134948], [-0.005101, 6.189281, 6.191913], [2.063509, 4.137896, 6.191913], [2.063509, 6.189281, 4.140528], [-0.003559, 4.132315, 8.248879], [-0.008006, 6.189281, 10.306848], [2.063509, 4.154345, 10.298094], [2.063509, 6.189281, 8.243298], [-0.01676, 8.224217, 0.005463], [-0.014174, 10.298049, 2.083146], [2.063509, 8.224217, 2.085732], [2.063509, 10.193864, 0.005463], [-0.003559, 8.246247, 4.134948], [-0.008006, 10.304216, 6.191913], [2.063509, 8.240666, 6.191913], [2.063509, 10.295462, 4.156977], [-0.003559, 8.246247, 8.248879], [-0.014174, 10.298049, 10.300681], [2.063509, 8.224217, 10.298094], [2.063509, 10.295462, 8.226849], [4.245376, 0.002831, 0.005463], [4.141191, 2.080513, 2.083146], [6.215023, 0.002831, 2.085732], [6.215023, 2.0831, 0.005463], [4.143778, 0.002831, 4.156977], [4.135024, 2.074346, 6.191913], [6.198574, 0.002831, 6.191913], [6.192993, 2.069899, 4.134948], [4.143778, 0.002831, 8.226849], [4.141191, 2.080513, 10.300681], [6.215023, 0.002831, 10.298094], [6.192993, 2.069899, 8.248879], [4.143778, 4.154345, 0.005463], [4.135024, 6.189281, 2.076978], [6.192993, 4.132315, 2.072531], [6.198574, 6.189281, 0.005463], [4.130577, 4.132315, 4.134948], [4.132119, 6.189281, 6.191913], [6.191619, 4.130941, 6.191913], [6.191619, 6.189281, 4.133573], [4.130577, 4.132315, 8.248879], [4.135024, 6.189281, 10.306848], [6.192993, 4.132315, 10.311295], [6.191619, 6.189281, 8.250253], [4.143778, 8.224217, 0.005463], [4.141191, 10.298049, 2.083146], [6.192993, 8.246247, 2.072531], [6.215023, 10.295462, 0.005463], [4.130577, 8.246247, 4.134948], [4.135024, 10.304216, 6.191913], [6.191619, 8.247621, 6.191913], [6.192993, 10.308663, 4.134948], [4.130577, 8.246247, 8.248879], [4.141191, 10.298049, 10.300681], [6.192993, 8.246247, 10.311295], [6.192993, 10.308663, 8.248879], [8.249959, 0.002831, 0.005463], [8.249959, 2.074346, 2.076978], [10.284895, 0.002831, 2.085732], [10.284895, 2.0831, 0.005463], [8.249959, 0.002831, 4.140528], [8.249959, 2.071441, 6.191913], [10.301344, 0.002831, 6.191913], [10.306924, 2.069899, 4.134948], [8.249959, 0.002831, 8.243298], [8.249959, 2.074346, 10.306848], [10.284895, 0.002831, 10.298094], [10.306924, 2.069899, 8.248879], [8.249959, 4.137896, 0.005463], [8.249959, 6.189281, 2.074073], [10.306924, 4.132315, 2.072531], [10.301344, 6.189281, 0.005463], [8.249959, 4.130941, 4.133573], [8.249959, 6.189281, 6.191913], [10.308299, 4.130941, 6.191913], [10.308299, 6.189281, 4.133573], [8.249959, 4.130941, 8.250253], [8.249959, 6.189281, 10.309753], [10.306924, 4.132315, 10.311295], [10.308299, 6.189281, 8.250253], [8.249959, 8.240666, 0.005463], [8.249959, 10.304216, 2.076978], [10.306924, 8.246247, 2.072531], [10.284895, 10.295462, 0.005463], [8.249959, 8.247621, 4.133573], [8.249959, 10.307121, 6.191913], [10.308299, 8.247621, 6.191913], [10.306924, 10.308663, 4.134948], [8.249959, 8.247621, 8.250253], [8.249959, 10.304216, 10.306848], [10.306924, 8.246247, 10.311295], [10.306924, 10.308663, 8.248879], [2.063509, 0.002831, 0.005463]]}}, {"cell": "clean Σ9(221) tilt boundary", "k_mesh": [4, 4, 2], "energy_eV": -1263693.6479817806, "stress_GPa": [[1.8215, -0.0, -0.0], [-0.0, 0.8446, -0.0224], [-0.0, -0.0224, 0.1522]], "total_site_moment_bohr_magnetons": 0.0, "start_made_by": "relaxation in the learned potential PET-OMat", "start_angstrom": {"symbols": ["Au", "Au", "Au", "Au", "Au", "Au", "Au", "Au", "Au", "Au", "Au", "Au", "Au", "Au", "Au", "Au", "Au", "Au", "Au", "Au", "Au", "Au", "Au", "Au", "Au", "Au", "Au", "Au", "Au", "Au", "Au", "Au", "Au", "Au", "Au", "Au", "Au", "Au", "Au", "Au", "Au", "Au", "Au", "Au", "Au", "Au", "Au", "Au", "Au", "Au", "Au", "Au", "Au", "Au", "Au", "Au", "Au", "Au", "Au", "Au", "Au", "Au", "Au", "Au", "Au", "Au", "Au", "Au", "Au", "Au", "Au", "Au", "Au", "Au", "Au", "Au", "Au", "Au", "Au", "Au", "Au", "Au", "Au", "Au", "Au", "Au", "Au", "Au", "Au", "Au", "Au", "Au", "Au", "Au", "Au", "Au"], "cell": [[8.748961, -0.0, -0.0], [-0.0, 8.748961, -0.0], [-0.0, 0.874896, 22.723757]], "positions": [[0.733412, 8.960013, 17.651786], [2.191572, 2.654693, 18.190773], [0.733412, 5.008933, 18.8799], [2.191572, 7.443583, 19.701152], [0.733412, 1.157521, 20.371398], [2.191572, 3.588873, 20.951993], [0.733412, 5.997183, 21.730097], [2.191572, 8.419217, 22.417087], [0.733412, 1.274692, 0.333305], [2.191572, 3.696726, 1.020296], [0.733412, 6.105035, 1.798399], [2.191572, 8.536388, 2.378995], [0.733412, 2.250326, 3.049241], [2.191572, 4.684976, 3.870492], [0.733412, 7.039216, 4.559619], [2.191572, 0.733896, 5.098607], [2.191572, 6.579051, 16.989356], [0.733412, 2.227644, 15.759791], [2.191572, 4.598527, 15.063931], [0.733412, 7.06246, 14.569688], [2.191572, 0.665099, 13.858661], [0.733412, 3.07793, 13.030464], [2.191572, 5.591557, 12.386317], [0.733412, 8.031318, 11.790418], [2.191572, 1.662591, 10.959975], [0.733412, 4.102352, 10.364076], [2.191572, 6.615979, 9.719929], [0.733412, 9.02881, 8.891731], [2.191572, 2.631449, 8.180705], [0.733412, 5.095382, 7.686462], [2.191572, 7.466265, 6.990602], [0.733412, 3.114858, 5.761037], [3.649732, 8.960013, 17.651786], [5.107893, 2.654693, 18.190773], [3.649732, 5.008933, 18.8799], [5.107893, 7.443583, 19.701152], [3.649732, 1.157521, 20.371398], [5.107893, 3.588873, 20.951993], [3.649732, 5.997183, 21.730097], [5.107893, 8.419217, 22.417087], [3.649732, 1.274692, 0.333305], [5.107893, 3.696726, 1.020296], [3.649732, 6.105035, 1.798399], [5.107893, 8.536388, 2.378995], [3.649732, 2.250326, 3.049241], [5.107893, 4.684976, 3.870492], [3.649732, 7.039216, 4.559619], [5.107893, 0.733896, 5.098607], [5.107893, 6.579051, 16.989356], [3.649732, 2.227644, 15.759791], [5.107893, 4.598527, 15.063931], [3.649732, 7.06246, 14.569688], [5.107893, 0.665099, 13.858661], [3.649732, 3.07793, 13.030464], [5.107893, 5.591557, 12.386317], [3.649732, 8.031318, 11.790418], [5.107893, 1.662591, 10.959975], [3.649732, 4.102352, 10.364076], [5.107893, 6.615979, 9.719929], [3.649732, 9.02881, 8.891731], [5.107893, 2.631449, 8.180705], [3.649732, 5.095382, 7.686462], [5.107893, 7.466265, 6.990602], [3.649732, 3.114858, 5.761037], [6.566053, 8.960013, 17.651786], [8.024213, 2.654693, 18.190773], [6.566053, 5.008933, 18.8799], [8.024213, 7.443583, 19.701152], [6.566053, 1.157521, 20.371398], [8.024213, 3.588873, 20.951993], [6.566053, 5.997183, 21.730097], [8.024213, 8.419217, 22.417087], [6.566053, 1.274692, 0.333305], [8.024213, 3.696726, 1.020296], [6.566053, 6.105035, 1.798399], [8.024213, 8.536388, 2.378995], [6.566053, 2.250326, 3.049241], [8.024213, 4.684976, 3.870492], [6.566053, 7.039216, 4.559619], [8.024213, 0.733896, 5.098607], [8.024213, 6.579051, 16.989356], [6.566053, 2.227644, 15.759791], [8.024213, 4.598527, 15.063931], [6.566053, 7.06246, 14.569688], [8.024213, 0.665099, 13.858661], [6.566053, 3.07793, 13.030464], [8.024213, 5.591557, 12.386317], [6.566053, 8.031318, 11.790418], [8.024213, 1.662591, 10.959975], [6.566053, 4.102352, 10.364076], [8.024213, 6.615979, 9.719929], [6.566053, 9.02881, 8.891731], [8.024213, 2.631449, 8.180705], [6.566053, 5.095382, 7.686462], [8.024213, 7.466265, 6.990602], [6.566053, 3.114858, 5.761037]]}, "relaxed_by_dft_angstrom": {"symbols": ["Au", "Au", "Au", "Au", "Au", "Au", "Au", "Au", "Au", "Au", "Au", "Au", "Au", "Au", "Au", "Au", "Au", "Au", "Au", "Au", "Au", "Au", "Au", "Au", "Au", "Au", "Au", "Au", "Au", "Au", "Au", "Au", "Au", "Au", "Au", "Au", "Au", "Au", "Au", "Au", "Au", "Au", "Au", "Au", "Au", "Au", "Au", "Au", "Au", "Au", "Au", "Au", "Au", "Au", "Au", "Au", "Au", "Au", "Au", "Au", "Au", "Au", "Au", "Au", "Au", "Au", "Au", "Au", "Au", "Au", "Au", "Au", "Au", "Au", "Au", "Au", "Au", "Au", "Au", "Au", "Au", "Au", "Au", "Au", "Au", "Au", "Au", "Au", "Au", "Au", "Au", "Au", "Au", "Au", "Au", "Au"], "cell": [[8.748961, 0.0, 0.0], [0.0, 8.748961, 0.0], [0.0, 0.874896, 22.723757]], "positions": [[0.733412, 8.955521, 17.629233], [2.191572, 2.656861, 18.177018], [0.733412, 5.007063, 18.882518], [2.191572, 7.455437, 19.694462], [0.733412, 1.166417, 20.348328], [2.191572, 3.591299, 20.96301], [0.733412, 6.002419, 21.722182], [2.191572, 8.431066, 22.413244], [0.733412, 1.262843, 0.337149], [2.191572, 3.69149, 1.02821], [0.733412, 6.10261, 1.787383], [2.191572, 8.527492, 2.402065], [0.733412, 2.238472, 3.055931], [2.191572, 4.686846, 3.867875], [0.733412, 7.037048, 4.573375], [2.191572, 0.738388, 5.12116], [2.191572, 6.568374, 16.993431], [0.733412, 2.22723, 15.748321], [2.191572, 4.59751, 15.075037], [0.733412, 7.068918, 14.577137], [2.191572, 0.666951, 13.856788], [0.733412, 3.088457, 13.025806], [2.191572, 5.590352, 12.39871], [0.733412, 8.030089, 11.785881], [2.191572, 1.66382, 10.964511], [0.733412, 4.103557, 10.351683], [2.191572, 6.605452, 9.724587], [0.733412, 9.026958, 8.893605], [2.191572, 2.624991, 8.173255], [0.733412, 5.096399, 7.675355], [2.191572, 7.466679, 7.002071], [0.733412, 3.125535, 5.756962], [3.649732, 8.955521, 17.629233], [5.107893, 2.656861, 18.177018], [3.649732, 5.007063, 18.882518], [5.107893, 7.455437, 19.694462], [3.649732, 1.166417, 20.348328], [5.107893, 3.591299, 20.96301], [3.649732, 6.002419, 21.722182], [5.107893, 8.431066, 22.413244], [3.649732, 1.262843, 0.337149], [5.107893, 3.69149, 1.02821], [3.649732, 6.10261, 1.787383], [5.107893, 8.527492, 2.402065], [3.649732, 2.238472, 3.055931], [5.107893, 4.686846, 3.867875], [3.649732, 7.037048, 4.573375], [5.107893, 0.738388, 5.12116], [5.107893, 6.568374, 16.993431], [3.649732, 2.22723, 15.748321], [5.107893, 4.59751, 15.075037], [3.649732, 7.068918, 14.577137], [5.107893, 0.666951, 13.856788], [3.649732, 3.088457, 13.025806], [5.107893, 5.590352, 12.39871], [3.649732, 8.030089, 11.785881], [5.107893, 1.66382, 10.964511], [3.649732, 4.103557, 10.351683], [5.107893, 6.605452, 9.724587], [3.649732, 9.026958, 8.893605], [5.107893, 2.624991, 8.173255], [3.649732, 5.096399, 7.675355], [5.107893, 7.466679, 7.002071], [3.649732, 3.125535, 5.756962], [6.566053, 8.955521, 17.629233], [8.024213, 2.656861, 18.177018], [6.566053, 5.007063, 18.882518], [8.024213, 7.455437, 19.694462], [6.566053, 1.166417, 20.348328], [8.024213, 3.591299, 20.96301], [6.566053, 6.002419, 21.722182], [8.024213, 8.431066, 22.413244], [6.566053, 1.262843, 0.337149], [8.024213, 3.69149, 1.02821], [6.566053, 6.10261, 1.787383], [8.024213, 8.527492, 2.402065], [6.566053, 2.238472, 3.055931], [8.024213, 4.686846, 3.867875], [6.566053, 7.037048, 4.573375], [8.024213, 0.738388, 5.12116], [8.024213, 6.568374, 16.993431], [6.566053, 2.22723, 15.748321], [8.024213, 4.59751, 15.075037], [6.566053, 7.068918, 14.577137], [8.024213, 0.666951, 13.856788], [6.566053, 3.088457, 13.025806], [8.024213, 5.590352, 12.39871], [6.566053, 8.030089, 11.785881], [8.024213, 1.66382, 10.964511], [6.566053, 4.103557, 10.351683], [8.024213, 6.605452, 9.724587], [6.566053, 9.026958, 8.893605], [8.024213, 2.624991, 8.173255], [6.566053, 5.096399, 7.675355], [8.024213, 7.466679, 7.002071], [6.566053, 3.125535, 5.756962]]}}, {"cell": "Σ9(221) tilt boundary with one C", "site": "in place of one Au, 1.4 Å from site 3, with like sites only 2.92 Å apart, 4 neighbours at 2.03–2.10 Å and the next at 3.22", "energy_from_the_grain_eV": -0.326, "k_mesh": [4, 4, 2], "energy_eV": -1250777.843000658, "stress_GPa": [[1.7918, -0.0, -0.0], [-0.0, 1.1587, 0.2001], [-0.0, 0.2001, 0.6625]], "total_site_moment_bohr_magnetons": 0.0, "start_made_by": "relaxation in the learned potential PET-OMat", "start_angstrom": {"symbols": ["Au", "Au", "Au", "Au", "Au", "Au", "Au", "Au", "Au", "Au", "Au", "Au", "Au", "Au", "Au", "Au", "Au", "Au", "Au", "Au", "Au", "Au", "Au", "Au", "Au", "Au", "Au", "Au", "Au", "Au", "Au", "Au", "Au", "Au", "Au", "Au", "Au", "Au", "Au", "Au", "Au", "Au", "Au", "Au", "Au", "Au", "Au", "Au", "Au", "Au", "Au", "Au", "Au", "Au", "Au", "Au", "Au", "Au", "Au", "Au", "Au", "Au", "Au", "Au", "Au", "Au", "Au", "Au", "Au", "Au", "Au", "Au", "Au", "Au", "Au", "Au", "Au", "Au", "Au", "Au", "Au", "Au", "C", "Au", "Au", "Au", "Au", "Au", "Au", "Au", "Au", "Au", "Au", "Au", "Au", "Au"], "cell": [[8.748961, 0.0, 0.0], [0.0, 8.748961, 0.0], [0.0, 0.874896, 22.723757]], "positions": [[0.701326, 8.834045, 17.532453], [2.19486, 2.590469, 18.211525], [0.706706, 4.952586, 18.867111], [2.1833, 7.426341, 19.699539], [0.717715, 1.083308, 20.297017], [2.18427, 3.530458, 20.989265], [0.718279, 5.964696, 21.682925], [2.186994, 8.400187, 22.410893], [0.730956, 1.214178, 0.330467], [2.182603, 3.666726, 1.025475], [0.730578, 6.085862, 1.771658], [2.18995, 8.511041, 2.414965], [0.731891, 2.235189, 3.064237], [2.189332, 4.691427, 3.868903], [0.73015, 7.047048, 4.577729], [2.19113, 0.753884, 5.130514], [2.201301, 6.483135, 17.07664], [0.765622, 2.235678, 15.748577], [2.165384, 4.640436, 15.078816], [0.803142, 7.3667, 14.833229], [2.228393, 0.790046, 13.816886], [0.747816, 3.152051, 13.059164], [2.193373, 5.691467, 12.452929], [0.725368, 8.071064, 11.815123], [2.201609, 1.727802, 10.945267], [0.71526, 4.196713, 10.428113], [2.191405, 6.651338, 9.748642], [0.728307, 9.051477, 8.909351], [2.186224, 2.658871, 8.193214], [0.730854, 5.114508, 7.715282], [2.181953, 7.476554, 7.010146], [0.730228, 3.149896, 5.775664], [3.650679, 8.923134, 17.57754], [5.106499, 2.590469, 18.211525], [3.650679, 4.952575, 18.955372], [5.118058, 7.426341, 19.699539], [3.650679, 1.117957, 20.341084], [5.117089, 3.530458, 20.989265], [3.650679, 5.969416, 21.736854], [5.114365, 8.400187, 22.410893], [3.650679, 1.22244, 0.355741], [5.118756, 3.666726, 1.025475], [3.650679, 6.083617, 1.786757], [5.111408, 8.511041, 2.414965], [3.650679, 2.239436, 3.062674], [5.112026, 4.691427, 3.868903], [3.650679, 7.042619, 4.584363], [5.110228, 0.753884, 5.130514], [5.100058, 6.483135, 17.07664], [3.650679, 2.306262, 15.783076], [5.135974, 4.640436, 15.078816], [3.650679, 7.168348, 14.66535], [5.072965, 0.790046, 13.816886], [3.650679, 3.215171, 13.02045], [5.107985, 5.691467, 12.452929], [3.650679, 8.096233, 11.797159], [5.09975, 1.727802, 10.945267], [3.650679, 4.178391, 10.354879], [5.109954, 6.651338, 9.748642], [3.650679, 9.054376, 8.870059], [5.115134, 2.658871, 8.193214], [3.650679, 5.121788, 7.680104], [5.119406, 7.476554, 7.010146], [3.650679, 3.141238, 5.76918], [6.600032, 8.834045, 17.532453], [8.02516, 2.541368, 18.182735], [6.594653, 4.952586, 18.867111], [8.02516, 7.363917, 19.545929], [6.583644, 1.083308, 20.297017], [8.02516, 3.522422, 20.967995], [6.58308, 5.964696, 21.682925], [8.02516, 8.390231, 22.39406], [6.570403, 1.214178, 0.330467], [8.02516, 3.664423, 1.018651], [6.57078, 6.085862, 1.771658], [8.02516, 8.519454, 2.415368], [6.569468, 2.235189, 3.064237], [8.02516, 4.691826, 3.86306], [6.571208, 7.047048, 4.577729], [8.02516, 0.752767, 5.144503], [8.02516, 4.688273, 16.30708], [6.535737, 2.235678, 15.748577], [8.02516, 5.98807, 14.77026], [6.498216, 7.3667, 14.833229], [8.02516, 0.796916, 13.810604], [6.553543, 3.152051, 13.059164], [8.02516, 5.568165, 12.720574], [6.575991, 8.071064, 11.815123], [8.02516, 1.721969, 10.980163], [6.586098, 4.196713, 10.428113], [8.02516, 6.620461, 9.819158], [6.573052, 9.051477, 8.909351], [8.02516, 2.655779, 8.212223], [6.570504, 5.114508, 7.715282], [8.02516, 7.472331, 7.031281], [6.57113, 3.149896, 5.775664]]}, "relaxed_by_dft_angstrom": {"symbols": ["Au", "Au", "Au", "Au", "Au", "Au", "Au", "Au", "Au", "Au", "Au", "Au", "Au", "Au", "Au", "Au", "Au", "Au", "Au", "Au", "Au", "Au", "Au", "Au", "Au", "Au", "Au", "Au", "Au", "Au", "Au", "Au", "Au", "Au", "Au", "Au", "Au", "Au", "Au", "Au", "Au", "Au", "Au", "Au", "Au", "Au", "Au", "Au", "Au", "Au", "Au", "Au", "Au", "Au", "Au", "Au", "Au", "Au", "Au", "Au", "Au", "Au", "Au", "Au", "Au", "Au", "Au", "Au", "Au", "Au", "Au", "Au", "Au", "Au", "Au", "Au", "Au", "Au", "Au", "Au", "Au", "Au", "C", "Au", "Au", "Au", "Au", "Au", "Au", "Au", "Au", "Au", "Au", "Au", "Au", "Au"], "cell": [[8.748961, 0.0, 0.0], [0.0, 8.748961, 0.0], [0.0, 0.874896, 22.723757]], "positions": [[0.69178, 8.82713, 17.527891], [2.194107, 2.574048, 18.22274], [0.708842, 4.948451, 18.869396], [2.180762, 7.418132, 19.69558], [0.719117, 1.07812, 20.303319], [2.186744, 3.53242, 20.989192], [0.721738, 5.965687, 21.689375], [2.188901, 8.396382, 22.407828], [0.733567, 1.22056, 0.326374], [2.187332, 3.674679, 1.026047], [0.734287, 6.087055, 1.77584], [2.189721, 8.513041, 2.40621], [0.732422, 2.235153, 3.055931], [2.190837, 4.683829, 3.873745], [0.730255, 7.038611, 4.575559], [2.190001, 0.742149, 5.121876], [2.201211, 6.47474, 17.073851], [0.767428, 2.260505, 15.756403], [2.185675, 4.646762, 15.060779], [0.80973, 7.386846, 14.857683], [2.224826, 0.805297, 13.812642], [0.745231, 3.166553, 13.06869], [2.193489, 5.693951, 12.437714], [0.719506, 8.067376, 11.826434], [2.196073, 1.725178, 10.94855], [0.716482, 4.192117, 10.426691], [2.189785, 6.64983, 9.744617], [0.728373, 9.050788, 8.915143], [2.186735, 2.654441, 8.187754], [0.729605, 5.110493, 7.709105], [2.180245, 7.479363, 7.011357], [0.725982, 3.136226, 5.771099], [3.650679, 8.91072, 17.592366], [5.107252, 2.574048, 18.22274], [3.650679, 4.940075, 18.941696], [5.120597, 7.418132, 19.69558], [3.650679, 1.110724, 20.352331], [5.114615, 3.53242, 20.989192], [3.650679, 5.967931, 21.733243], [5.112457, 8.396382, 22.407828], [3.650679, 1.230564, 0.358152], [5.114026, 3.674679, 1.026047], [3.650679, 6.090519, 1.79752], [5.111638, 8.513041, 2.40621], [3.650679, 2.239356, 3.064713], [5.110522, 4.683829, 3.873745], [3.650679, 7.033312, 4.589739], [5.111358, 0.742149, 5.121876], [5.100148, 6.47474, 17.073851], [3.650679, 2.296257, 15.801179], [5.115684, 4.646762, 15.060779], [3.650679, 7.196484, 14.659245], [5.076532, 0.805297, 13.812642], [3.650679, 3.213399, 13.012823], [5.107869, 5.693951, 12.437714], [3.650679, 8.094589, 11.798389], [5.105285, 1.725178, 10.94855], [3.650679, 4.170807, 10.350289], [5.111573, 6.64983, 9.744617], [3.650679, 9.052825, 8.880579], [5.114623, 2.654441, 8.187754], [3.650679, 5.119974, 7.674795], [5.121113, 7.479363, 7.011357], [3.650679, 3.122383, 5.772285], [6.609579, 8.82713, 17.527891], [8.02516, 2.538512, 18.195651], [6.592516, 4.948451, 18.869396], [8.02516, 7.353378, 19.548457], [6.582242, 1.07812, 20.303319], [8.02516, 3.524316, 20.969942], [6.57962, 5.965687, 21.689375], [8.02516, 8.384583, 22.389294], [6.567791, 1.22056, 0.326374], [8.02516, 3.669153, 1.014285], [6.567072, 6.087055, 1.77584], [8.02516, 8.519681, 2.396949], [6.568936, 2.235153, 3.055931], [8.02516, 4.687768, 3.858346], [6.571103, 7.038611, 4.575559], [8.02516, 0.742503, 5.124107], [8.02516, 4.714132, 16.330192], [6.533931, 2.260505, 15.756403], [8.02516, 6.003748, 14.768415], [6.491628, 7.386846, 14.857683], [8.02516, 0.812638, 13.817043], [6.556128, 3.166553, 13.06869], [8.02516, 5.583542, 12.713873], [6.581853, 8.067376, 11.826434], [8.02516, 1.723475, 10.982242], [6.584877, 4.192117, 10.426691], [8.02516, 6.623655, 9.810437], [6.572985, 9.050788, 8.915143], [8.02516, 2.658669, 8.214439], [6.571754, 5.110493, 7.709105], [8.02516, 7.480239, 7.023875], [6.575377, 3.136226, 5.771099]]}}, {"cell": "Σ9(221) tilt boundary with one C", "site": "interstitial, with like sites only 2.91 Å apart, 5 neighbours at 2.14–2.21 Å and the next at 2.89", "energy_from_the_grain_eV": -0.312, "k_mesh": [4, 4, 2], "energy_eV": -1263941.334400341, "stress_GPa": [[1.1037, -0.0, -0.0], [-0.0, -0.008, -0.0579], [-0.0, -0.0579, -0.3296]], "total_site_moment_bohr_magnetons": 0.0, "start_made_by": "relaxation in the learned potential PET-OMat", "start_angstrom": {"symbols": ["Au", "Au", "Au", "Au", "Au", "Au", "Au", "Au", "Au", "Au", "Au", "Au", "Au", "Au", "Au", "Au", "Au", "Au", "Au", "Au", "Au", "Au", "Au", "Au", "Au", "Au", "Au", "Au", "Au", "Au", "Au", "Au", "Au", "Au", "Au", "Au", "Au", "Au", "Au", "Au", "Au", "Au", "Au", "Au", "Au", "Au", "Au", "Au", "Au", "Au", "Au", "Au", "Au", "Au", "Au", "Au", "Au", "Au", "Au", "Au", "Au", "Au", "Au", "Au", "Au", "Au", "Au", "Au", "Au", "Au", "Au", "Au", "Au", "Au", "Au", "Au", "Au", "Au", "Au", "Au", "Au", "Au", "Au", "Au", "Au", "Au", "Au", "Au", "Au", "Au", "Au", "Au", "Au", "Au", "Au", "Au", "C"], "cell": [[8.748961, 0.0, 0.0], [0.0, 8.748961, 0.0], [0.0, 0.874896, 22.723757]], "positions": [[0.733886, 8.912096, 17.59907], [2.17963, 2.6145, 18.265177], [0.733886, 4.995921, 18.9459], [2.209799, 7.493685, 19.653915], [0.733886, 1.165294, 20.354816], [2.191678, 3.602417, 21.021423], [0.733886, 6.057389, 21.705276], [2.192739, 8.4616, 22.405123], [0.733886, 1.277835, 0.357353], [2.187751, 3.723738, 1.036431], [0.733886, 6.132409, 1.781257], [2.191358, 8.551618, 2.41361], [0.733886, 2.26499, 3.064148], [2.192386, 4.715005, 3.864255], [0.733886, 7.066487, 4.566054], [2.192322, 0.767982, 5.134254], [2.17555, 6.46622, 16.990228], [0.733886, 2.234454, 15.776977], [2.160841, 4.568716, 15.014078], [0.733886, 7.068876, 14.57321], [2.181794, 0.650599, 13.853463], [0.733886, 3.052269, 12.996427], [2.187662, 5.575656, 12.349142], [0.733886, 8.017293, 11.772469], [2.194657, 1.640765, 10.952974], [0.733886, 4.086801, 10.331205], [2.200892, 6.623769, 9.71576], [0.733886, 9.033871, 8.881332], [2.191757, 2.634495, 8.165646], [0.733886, 5.115125, 7.678524], [2.191708, 7.47847, 6.992468], [0.733886, 3.157636, 5.75498], [3.63285, 8.866542, 17.534568], [5.108367, 2.726365, 18.295606], [3.620891, 5.018968, 18.959527], [5.108367, 7.46662, 19.681273], [3.660185, 1.170186, 20.332637], [5.108367, 3.61075, 21.032514], [3.647794, 6.042328, 21.738403], [5.108367, 8.463773, 22.411896], [3.648378, 1.27405, 0.35868], [5.108367, 3.716215, 1.046624], [3.648644, 6.134365, 1.783663], [5.108367, 8.552311, 2.415999], [3.648488, 2.262864, 3.068628], [5.108367, 4.714435, 3.861046], [3.65057, 7.064772, 4.568213], [5.108367, 0.766927, 5.136069], [5.108367, 6.40901, 17.009663], [3.555654, 2.346078, 15.811921], [5.108367, 4.555403, 15.008538], [3.610304, 6.952655, 14.556446], [5.108367, 0.512154, 14.059535], [3.657209, 3.0271, 13.007104], [5.108367, 5.559762, 12.3579], [3.66938, 8.034156, 11.816727], [5.108367, 1.629199, 10.986468], [3.653644, 4.0809, 10.336788], [5.108367, 6.622173, 9.721108], [3.653474, 9.039062, 8.878234], [5.108367, 2.636207, 8.173343], [3.649134, 5.114729, 7.681471], [5.108367, 7.475907, 6.994246], [3.651884, 3.159379, 5.758012], [6.583883, 8.866542, 17.534568], [8.037103, 2.6145, 18.265177], [6.595842, 5.018968, 18.959527], [8.006934, 7.493685, 19.653915], [6.556548, 1.170186, 20.332637], [8.025055, 3.602417, 21.021423], [6.568939, 6.042328, 21.738403], [8.023994, 8.4616, 22.405123], [6.568355, 1.27405, 0.35868], [8.028982, 3.723738, 1.036431], [6.568089, 6.134365, 1.783663], [8.025376, 8.551618, 2.41361], [6.568245, 2.262864, 3.068628], [8.024347, 4.715005, 3.864255], [6.566163, 7.064772, 4.568213], [8.024411, 0.767982, 5.134254], [8.041183, 6.46622, 16.990228], [6.661079, 2.346078, 15.811921], [8.055892, 4.568716, 15.014078], [6.606429, 6.952655, 14.556446], [8.034939, 0.650599, 13.853463], [6.559524, 3.0271, 13.007104], [8.029071, 5.575656, 12.349142], [6.547353, 8.034156, 11.816727], [8.022077, 1.640765, 10.952974], [6.563089, 4.0809, 10.336788], [8.015841, 6.623769, 9.71576], [6.563259, 9.039062, 8.878234], [8.024976, 2.634495, 8.165646], [6.567599, 5.114729, 7.681471], [8.025025, 7.47847, 6.992468], [6.564849, 3.159379, 5.758012], [5.108367, 0.923967, 16.167438]]}, "relaxed_by_dft_angstrom": {"symbols": ["Au", "Au", "Au", "Au", "Au", "Au", "Au", "Au", "Au", "Au", "Au", "Au", "Au", "Au", "Au", "Au", "Au", "Au", "Au", "Au", "Au", "Au", "Au", "Au", "Au", "Au", "Au", "Au", "Au", "Au", "Au", "Au", "Au", "Au", "Au", "Au", "Au", "Au", "Au", "Au", "Au", "Au", "Au", "Au", "Au", "Au", "Au", "Au", "Au", "Au", "Au", "Au", "Au", "Au", "Au", "Au", "Au", "Au", "Au", "Au", "Au", "Au", "Au", "Au", "Au", "Au", "Au", "Au", "Au", "Au", "Au", "Au", "Au", "Au", "Au", "Au", "Au", "Au", "Au", "Au", "Au", "Au", "Au", "Au", "Au", "Au", "Au", "Au", "Au", "Au", "Au", "Au", "Au", "Au", "Au", "Au", "C"], "cell": [[8.748961, 0.0, 0.0], [0.0, 8.748961, 0.0], [0.0, 0.874896, 22.723757]], "positions": [[0.733886, 8.924653, 17.617076], [2.174466, 2.624625, 18.278486], [0.733886, 5.004704, 18.942938], [2.20505, 7.490636, 19.663437], [0.733886, 1.156482, 20.379374], [2.193029, 3.595125, 21.018749], [0.733886, 6.04326, 21.710928], [2.194947, 8.450948, 22.41731], [0.733886, 1.278844, 0.362922], [2.188556, 3.72396, 1.033887], [0.733886, 6.127354, 1.783111], [2.190498, 8.554189, 2.412992], [0.733886, 2.268241, 3.063608], [2.192665, 4.714793, 3.86742], [0.733886, 7.066815, 4.558424], [2.193621, 0.766409, 5.134381], [2.173646, 6.48948, 16.983118], [0.733886, 2.231404, 15.781188], [2.160001, 4.57786, 15.020576], [0.733886, 7.072613, 14.558643], [2.185366, 0.653262, 13.846553], [0.733886, 3.048182, 13.005831], [2.187913, 5.568851, 12.347006], [0.733886, 8.016185, 11.772632], [2.197136, 1.641533, 10.948071], [0.733886, 4.083322, 10.335992], [2.198046, 6.619967, 9.709914], [0.733886, 9.031439, 8.878181], [2.190239, 2.632573, 8.163343], [0.733886, 5.107805, 7.679746], [2.189597, 7.471232, 6.986138], [0.733886, 3.148698, 5.752656], [3.628023, 8.876, 17.561929], [5.108367, 2.759048, 18.320803], [3.609874, 5.0327, 18.956651], [5.108367, 7.46954, 19.675183], [3.660627, 1.166327, 20.344096], [5.108367, 3.614136, 21.031848], [3.650244, 6.039355, 21.737073], [5.108367, 8.457034, 22.418751], [3.649419, 1.277062, 0.361228], [5.108367, 3.718584, 1.045136], [3.648852, 6.131045, 1.789993], [5.108367, 8.554111, 2.40978], [3.647463, 2.267067, 3.06663], [5.108367, 4.714138, 3.864237], [3.649503, 7.068025, 4.563153], [5.108367, 0.764379, 5.128785], [5.108367, 6.414499, 17.009392], [3.553438, 2.354484, 15.828402], [5.108367, 4.558995, 15.006595], [3.610397, 6.959857, 14.552918], [5.108367, 0.516105, 14.007653], [3.659293, 3.021888, 13.016275], [5.108367, 5.563298, 12.353319], [3.663095, 8.026429, 11.798079], [5.108367, 1.620273, 10.982107], [3.653763, 4.077581, 10.342797], [5.108367, 6.616607, 9.712111], [3.654375, 9.036813, 8.865429], [5.108367, 2.637157, 8.173595], [3.647963, 5.108348, 7.683671], [5.108367, 7.469219, 6.986059], [3.652612, 3.153872, 5.755334], [6.588711, 8.876, 17.561929], [8.042267, 2.624625, 18.278486], [6.606859, 5.0327, 18.956651], [8.011684, 7.490636, 19.663437], [6.556106, 1.166327, 20.344096], [8.023704, 3.595125, 21.018749], [6.566489, 6.039355, 21.737073], [8.021786, 8.450948, 22.41731], [6.567315, 1.277062, 0.361228], [8.028178, 3.72396, 1.033887], [6.567881, 6.131045, 1.789993], [8.026235, 8.554189, 2.412992], [6.56927, 2.267067, 3.06663], [8.024069, 4.714793, 3.86742], [6.56723, 7.068025, 4.563153], [8.023113, 0.766409, 5.134381], [8.043087, 6.48948, 16.983118], [6.663295, 2.354484, 15.828402], [8.056732, 4.57786, 15.020576], [6.606337, 6.959857, 14.552918], [8.031367, 0.653262, 13.846553], [6.55744, 3.021888, 13.016275], [8.02882, 5.568851, 12.347006], [6.553638, 8.026429, 11.798079], [8.019597, 1.641533, 10.948071], [6.56297, 4.077581, 10.342797], [8.018688, 6.619967, 9.709914], [6.562358, 9.036813, 8.865429], [8.026494, 2.632573, 8.163343], [6.56877, 5.108348, 7.683671], [8.027136, 7.471232, 6.986138], [6.564121, 3.153872, 5.755334], [5.108367, 0.892951, 16.117519]]}}, {"cell": "Σ9(221) tilt boundary with one C", "site": "interstitial, with like sites only 2.91 Å apart, 6 neighbours at 2.13–2.22 Å and the next at 3.59", "energy_from_the_grain_eV": -0.06, "k_mesh": [4, 4, 2], "energy_eV": -1263941.0511947556, "stress_GPa": [[0.8184, -0.0, -0.0], [-0.0, -0.1204, 0.0406], [-0.0, 0.0406, -0.866]], "total_site_moment_bohr_magnetons": 0.0, "start_made_by": "relaxation in the learned potential PET-OMat", "start_angstrom": {"symbols": ["Au", "Au", "Au", "Au", "Au", "Au", "Au", "Au", "Au", "Au", "Au", "Au", "Au", "Au", "Au", "Au", "Au", "Au", "Au", "Au", "Au", "Au", "Au", "Au", "Au", "Au", "Au", "Au", "Au", "Au", "Au", "Au", "Au", "Au", "Au", "Au", "Au", "Au", "Au", "Au", "Au", "Au", "Au", "Au", "Au", "Au", "Au", "Au", "Au", "Au", "Au", "Au", "Au", "Au", "Au", "Au", "Au", "Au", "Au", "Au", "Au", "Au", "Au", "Au", "Au", "Au", "Au", "Au", "Au", "Au", "Au", "Au", "Au", "Au", "Au", "Au", "Au", "Au", "Au", "Au", "Au", "Au", "Au", "Au", "Au", "Au", "Au", "Au", "Au", "Au", "Au", "Au", "Au", "Au", "Au", "Au", "C"], "cell": [[8.748961, 0.0, 0.0], [0.0, 8.748961, 0.0], [0.0, 0.874896, 22.723757]], "positions": [[0.733886, 8.929112, 17.650392], [2.175523, 2.63021, 18.260288], [0.733886, 5.004113, 18.895872], [2.185987, 7.431189, 19.715145], [0.733886, 1.143101, 20.393445], [2.187263, 3.590853, 20.991901], [0.733886, 5.998678, 21.74281], [2.193646, 8.420962, 22.437061], [0.733886, 1.257306, 0.363932], [2.192568, 3.693653, 1.037337], [0.733886, 6.106934, 1.795872], [2.192607, 8.530509, 2.418418], [0.733886, 2.24672, 3.059361], [2.192698, 4.700463, 3.865047], [0.733886, 7.048885, 4.573095], [2.191533, 0.756222, 5.124365], [2.196845, 6.554576, 17.000532], [0.733886, 2.216174, 15.789488], [2.160208, 4.616939, 15.054103], [0.733886, 7.089543, 14.584796], [2.176038, 0.667367, 13.850062], [0.733886, 3.092571, 13.003989], [2.184183, 5.602951, 12.370304], [0.733886, 8.037487, 11.766159], [2.183958, 1.670225, 10.930038], [0.733886, 4.11949, 10.314409], [2.189634, 6.618956, 9.702875], [0.733886, 9.040264, 8.87015], [2.190428, 2.635144, 8.148106], [0.733886, 5.114053, 7.648281], [2.191787, 7.480517, 6.989459], [0.733886, 3.144424, 5.742063], [3.637437, 8.941118, 17.704676], [5.108366, 2.619187, 18.269624], [3.654684, 4.996167, 18.887614], [5.108366, 7.435266, 19.711562], [3.650833, 1.153292, 20.406525], [5.108366, 3.599979, 20.996542], [3.649258, 5.998893, 21.732334], [5.108366, 8.417491, 22.438024], [3.6502, 1.262879, 0.363613], [5.108366, 3.695989, 1.037356], [3.650551, 6.105052, 1.795586], [5.108366, 8.532019, 2.417504], [3.650353, 2.246876, 3.059805], [5.108366, 4.700008, 3.866875], [3.650097, 7.050951, 4.570025], [5.108366, 0.755459, 5.125637], [5.108366, 6.608234, 16.996101], [3.543421, 2.259652, 15.872131], [5.108366, 4.685381, 15.088122], [3.635664, 7.07076, 14.563936], [5.108366, 0.612342, 13.85131], [3.602004, 3.096939, 12.959349], [5.108366, 5.605125, 12.347659], [3.644693, 8.032305, 11.760209], [5.108366, 1.661796, 10.913882], [3.642189, 4.11609, 10.305906], [5.108366, 6.614106, 9.69185], [3.647182, 9.034884, 8.867841], [5.108366, 2.63676, 8.150027], [3.647816, 5.112525, 7.647232], [5.108366, 7.477655, 6.987211], [3.650511, 3.141159, 5.744627], [6.579296, 8.941118, 17.704676], [8.04121, 2.63021, 18.260288], [6.562049, 4.996167, 18.887614], [8.030746, 7.431189, 19.715145], [6.5659, 1.153292, 20.406525], [8.02947, 3.590853, 20.991901], [6.567475, 5.998893, 21.732334], [8.023087, 8.420962, 22.437061], [6.566533, 1.262879, 0.363613], [8.024165, 3.693653, 1.037337], [6.566181, 6.105052, 1.795586], [8.024126, 8.530509, 2.418418], [6.56638, 2.246876, 3.059805], [8.024035, 4.700463, 3.865047], [6.566636, 7.050951, 4.570025], [8.0252, 0.756222, 5.124365], [8.019888, 6.554576, 17.000532], [6.673312, 2.259652, 15.872131], [8.056524, 4.616939, 15.054103], [6.581069, 7.07076, 14.563936], [8.040694, 0.667367, 13.850062], [6.614729, 3.096939, 12.959349], [8.03255, 5.602951, 12.370304], [6.57204, 8.032305, 11.760209], [8.032775, 1.670225, 10.930038], [6.574544, 4.11609, 10.305906], [8.027099, 6.618956, 9.702875], [6.569551, 9.034884, 8.867841], [8.026305, 2.635144, 8.148106], [6.568917, 5.112525, 7.647232], [8.024946, 7.480517, 6.989459], [6.566222, 3.141159, 5.744627], [5.108366, 2.635401, 14.513969]]}, "relaxed_by_dft_angstrom": {"symbols": ["Au", "Au", "Au", "Au", "Au", "Au", "Au", "Au", "Au", "Au", "Au", "Au", "Au", "Au", "Au", "Au", "Au", "Au", "Au", "Au", "Au", "Au", "Au", "Au", "Au", "Au", "Au", "Au", "Au", "Au", "Au", "Au", "Au", "Au", "Au", "Au", "Au", "Au", "Au", "Au", "Au", "Au", "Au", "Au", "Au", "Au", "Au", "Au", "Au", "Au", "Au", "Au", "Au", "Au", "Au", "Au", "Au", "Au", "Au", "Au", "Au", "Au", "Au", "Au", "Au", "Au", "Au", "Au", "Au", "Au", "Au", "Au", "Au", "Au", "Au", "Au", "Au", "Au", "Au", "Au", "Au", "Au", "Au", "Au", "Au", "Au", "Au", "Au", "Au", "Au", "Au", "Au", "Au", "Au", "Au", "Au", "C"], "cell": [[8.748961, 0.0, 0.0], [0.0, 8.748961, 0.0], [0.0, 0.874896, 22.723757]], "positions": [[0.733886, 8.923024, 17.640122], [2.167336, 2.620637, 18.275918], [0.733886, 5.004938, 18.895245], [2.184197, 7.432104, 19.716087], [0.733886, 1.134716, 20.403482], [2.187048, 3.590808, 20.993912], [0.733886, 5.995383, 21.745935], [2.193509, 8.416864, 22.439748], [0.733886, 1.261261, 0.36664], [2.192927, 3.695804, 1.040969], [0.733886, 6.105432, 1.802021], [2.193925, 8.531068, 2.411235], [0.733886, 2.245432, 3.060917], [2.193058, 4.694941, 3.868519], [0.733886, 7.043986, 4.570902], [2.193014, 0.74834, 5.119048], [2.199967, 6.552853, 17.001503], [0.733886, 2.225383, 15.792123], [2.159461, 4.623809, 15.040155], [0.733886, 7.108039, 14.592211], [2.181975, 0.676959, 13.846288], [0.733886, 3.087193, 13.000254], [2.180851, 5.614082, 12.362521], [0.733886, 8.048442, 11.770092], [2.184794, 1.664859, 10.916485], [0.733886, 4.113354, 10.322861], [2.184288, 6.622522, 9.69814], [0.733886, 9.040504, 8.852492], [2.191979, 2.63798, 8.149649], [0.733886, 5.107438, 7.651301], [2.193713, 7.472512, 6.982918], [0.733886, 3.131105, 5.743327], [3.642774, 8.946297, 17.705808], [5.108366, 2.631417, 18.256762], [3.652304, 4.994862, 18.886763], [5.108366, 7.43538, 19.720478], [3.650432, 1.15189, 20.409628], [5.108366, 3.59691, 20.987541], [3.648052, 5.997166, 21.734595], [5.108366, 8.415842, 22.439446], [3.650274, 1.268115, 0.359267], [5.108366, 3.698696, 1.034958], [3.652054, 6.103753, 1.799791], [5.108366, 8.536806, 2.410549], [3.651669, 2.246856, 3.059787], [5.108366, 4.693787, 3.870248], [3.651597, 7.046139, 4.56508], [5.108366, 0.750111, 5.125696], [5.108366, 6.625583, 17.005532], [3.52523, 2.263542, 15.883513], [5.108366, 4.69574, 15.11531], [3.625809, 7.06656, 14.564454], [5.108366, 0.586813, 13.871513], [3.588697, 3.100632, 12.945982], [5.108366, 5.601427, 12.360629], [3.64682, 8.033, 11.757888], [5.108366, 1.668862, 10.917822], [3.643615, 4.12248, 10.306545], [5.108366, 6.617079, 9.698269], [3.650053, 9.03666, 8.864086], [5.108366, 2.637713, 8.150078], [3.649573, 5.111381, 7.648683], [5.108366, 7.475038, 6.986501], [3.649569, 3.132701, 5.747073], [6.573959, 8.946297, 17.705808], [8.049397, 2.620637, 18.275918], [6.564429, 4.994862, 18.886763], [8.032535, 7.432104, 19.716087], [6.5663, 1.15189, 20.409628], [8.029685, 3.590808, 20.993912], [6.568681, 5.997166, 21.734595], [8.023224, 8.416864, 22.439748], [6.566459, 1.268115, 0.359267], [8.023806, 3.695804, 1.040969], [6.564679, 6.103753, 1.799791], [8.022807, 8.531068, 2.411235], [6.565063, 2.246856, 3.059787], [8.023674, 4.694941, 3.868519], [6.565136, 7.046139, 4.56508], [8.023719, 0.74834, 5.119048], [8.016765, 6.552853, 17.001503], [6.691503, 2.263542, 15.883513], [8.057272, 4.623809, 15.040155], [6.590924, 7.06656, 14.564454], [8.034758, 0.676959, 13.846288], [6.628036, 3.100632, 12.945982], [8.035882, 5.614082, 12.362521], [6.569912, 8.033, 11.757888], [8.031939, 1.664859, 10.916485], [6.573118, 4.12248, 10.306545], [8.032445, 6.622522, 9.69814], [6.56668, 9.03666, 8.864086], [8.024754, 2.63798, 8.149649], [6.56716, 5.111381, 7.648683], [8.02302, 7.472512, 6.982918], [6.567164, 3.132701, 5.747073], [5.108366, 2.642427, 14.504935]]}}, {"cell": "clean Σ11(113) tilt boundary", "k_mesh": [4, 4, 2], "energy_eV": -1263695.1050534805, "stress_GPa": [[1.6013, 0.0228, -0.0602], [0.0228, 1.009, -0.0839], [-0.0602, -0.0839, 0.1366]], "total_site_moment_bohr_magnetons": 0.0, "start_made_by": "relaxation in the learned potential PET-OMat", "start_angstrom": {"symbols": ["Au", "Au", "Au", "Au", "Au", "Au", "Au", "Au", "Au", "Au", "Au", "Au", "Au", "Au", "Au", "Au", "Au", "Au", "Au", "Au", "Au", "Au", "Au", "Au", "Au", "Au", "Au", "Au", "Au", "Au", "Au", "Au", "Au", "Au", "Au", "Au", "Au", "Au", "Au", "Au", "Au", "Au", "Au", "Au", "Au", "Au", "Au", "Au", "Au", "Au", "Au", "Au", "Au", "Au", "Au", "Au", "Au", "Au", "Au", "Au", "Au", "Au", "Au", "Au", "Au", "Au", "Au", "Au", "Au", "Au", "Au", "Au", "Au", "Au", "Au", "Au", "Au", "Au", "Au", "Au", "Au", "Au", "Au", "Au", "Au", "Au", "Au", "Au", "Au", "Au", "Au", "Au", "Au", "Au", "Au", "Au"], "cell": [[8.748961, 0.0, -0.0], [0.0, 9.672341, 0.0], [-1.45816, 0.322411, 20.203903]], "positions": [[1.474496, 0.889188, 15.903014], [1.472455, 3.501271, 17.052538], [0.012107, 1.27836, 18.371809], [0.009896, 3.880504, 19.562474], [2.925532, 1.340649, 0.649553], [2.923322, 3.942793, 1.840217], [1.462973, 1.719882, 3.159488], [1.460933, 4.331966, 4.309012], [0.013176, 3.117841, 14.535569], [1.46879, 0.89803, 13.159774], [1.469209, 3.515287, 12.022887], [0.009664, 1.307419, 10.686783], [2.925765, 3.913735, 9.525243], [1.46622, 1.705866, 8.18914], [1.466639, 4.323123, 7.052253], [2.922253, 2.103312, 5.676458], [2.932656, 5.725358, 15.903014], [2.930615, 8.337442, 17.052538], [1.470267, 6.114531, 18.371809], [1.468057, 8.716675, 19.562474], [4.383692, 6.17682, 0.649553], [4.381482, 8.778964, 1.840217], [2.921134, 6.556053, 3.159488], [2.919093, 9.168136, 4.309012], [1.471336, 7.954012, 14.535569], [2.92695, 5.734201, 13.159774], [2.927369, 8.351458, 12.022887], [1.467824, 6.143589, 10.686783], [4.383925, 8.749905, 9.525243], [2.92438, 6.542037, 8.18914], [2.924799, 9.159294, 7.052253], [4.380413, 6.939483, 5.676458], [4.390816, 0.889188, 15.903014], [4.388776, 3.501271, 17.052538], [2.928428, 1.27836, 18.371809], [2.926217, 3.880504, 19.562474], [5.841853, 1.340649, 0.649553], [5.839642, 3.942793, 1.840217], [4.379294, 1.719882, 3.159488], [4.377253, 4.331966, 4.309012], [2.929496, 3.117841, 14.535569], [4.38511, 0.89803, 13.159774], [4.385529, 3.515287, 12.022887], [2.925984, 1.307419, 10.686783], [5.842086, 3.913735, 9.525243], [4.382541, 1.705866, 8.18914], [4.382959, 4.323123, 7.052253], [5.838574, 2.103312, 5.676458], [5.848977, 5.725358, 15.903014], [5.846936, 8.337442, 17.052538], [4.386588, 6.114531, 18.371809], [4.384377, 8.716675, 19.562474], [7.300013, 6.17682, 0.649553], [7.297802, 8.778964, 1.840217], [5.837454, 6.556053, 3.159488], [5.835413, 9.168136, 4.309012], [4.387656, 7.954012, 14.535569], [5.84327, 5.734201, 13.159774], [5.843689, 8.351458, 12.022887], [4.384144, 6.143589, 10.686783], [7.300246, 8.749905, 9.525243], [5.840701, 6.542037, 8.18914], [5.84112, 9.159294, 7.052253], [7.296734, 6.939483, 5.676458], [7.307137, 0.889188, 15.903014], [7.305096, 3.501271, 17.052538], [5.844748, 1.27836, 18.371809], [5.842537, 3.880504, 19.562474], [0.009212, 1.340649, 0.649553], [0.007001, 3.942793, 1.840217], [7.295614, 1.719882, 3.159488], [7.293574, 4.331966, 4.309012], [5.845817, 3.117841, 14.535569], [7.301431, 0.89803, 13.159774], [7.30185, 3.515287, 12.022887], [5.842305, 1.307419, 10.686783], [0.009445, 3.913735, 9.525243], [7.298861, 1.705866, 8.18914], [7.29928, 4.323123, 7.052253], [0.005933, 2.103312, 5.676458], [0.016336, 5.725358, 15.903014], [0.014295, 8.337442, 17.052538], [7.302908, 6.114531, 18.371809], [7.300698, 8.716675, 19.562474], [1.467372, 6.17682, 0.649553], [1.465161, 8.778964, 1.840217], [0.004813, 6.556053, 3.159488], [0.002772, 9.168136, 4.309012], [7.303977, 7.954012, 14.535569], [0.010629, 5.734201, 13.159774], [0.011048, 8.351458, 12.022887], [7.300465, 6.143589, 10.686783], [1.467605, 8.749905, 9.525243], [0.00806, 6.542037, 8.18914], [0.008479, 9.159294, 7.052253], [1.464093, 6.939483, 5.676458]]}, "relaxed_by_dft_angstrom": {"symbols": ["Au", "Au", "Au", "Au", "Au", "Au", "Au", "Au", "Au", "Au", "Au", "Au", "Au", "Au", "Au", "Au", "Au", "Au", "Au", "Au", "Au", "Au", "Au", "Au", "Au", "Au", "Au", "Au", "Au", "Au", "Au", "Au", "Au", "Au", "Au", "Au", "Au", "Au", "Au", "Au", "Au", "Au", "Au", "Au", "Au", "Au", "Au", "Au", "Au", "Au", "Au", "Au", "Au", "Au", "Au", "Au", "Au", "Au", "Au", "Au", "Au", "Au", "Au", "Au", "Au", "Au", "Au", "Au", "Au", "Au", "Au", "Au", "Au", "Au", "Au", "Au", "Au", "Au", "Au", "Au", "Au", "Au", "Au", "Au", "Au", "Au", "Au", "Au", "Au", "Au", "Au", "Au", "Au", "Au", "Au", "Au"], "cell": [[8.748961, 0.0, 0.0], [0.0, 9.672341, 0.0], [-1.45816, 0.322411, 20.203903]], "positions": [[1.462733, 0.82337, 15.901835], [1.465332, 3.448402, 17.048125], [0.008065, 1.247848, 18.374719], [0.009498, 3.867455, 19.557189], [2.92593, 1.353698, 0.654838], [2.927363, 3.973306, 1.837307], [1.470097, 1.772751, 3.163901], [1.472696, 4.397784, 4.310191], [0.010022, 3.039723, 14.536268], [1.473554, 0.843399, 13.15572], [1.470501, 3.47619, 12.028495], [0.010741, 1.298794, 10.679949], [2.924688, 3.92236, 9.532078], [1.464928, 1.744964, 8.183531], [1.461875, 4.377754, 7.056307], [2.925407, 2.181431, 5.675758], [2.920893, 5.65954, 15.901835], [2.923492, 8.284573, 17.048125], [1.466226, 6.084018, 18.374719], [1.467659, 8.703626, 19.557189], [4.384091, 6.189869, 0.654838], [4.385524, 8.809476, 1.837307], [2.928257, 6.608922, 3.163901], [2.930856, 9.233954, 4.310191], [1.468182, 7.875893, 14.536268], [2.931714, 5.67957, 13.15572], [2.928662, 8.31236, 12.028495], [1.468901, 6.134964, 10.679949], [4.382848, 8.75853, 9.532078], [2.923088, 6.581134, 8.183531], [2.920035, 9.213925, 7.056307], [4.383567, 7.017601, 5.675758], [4.379053, 0.82337, 15.901835], [4.381652, 3.448402, 17.048125], [2.924386, 1.247848, 18.374719], [2.925819, 3.867455, 19.557189], [5.842251, 1.353698, 0.654838], [5.843684, 3.973306, 1.837307], [4.386417, 1.772751, 3.163901], [4.389017, 4.397784, 4.310191], [2.926343, 3.039723, 14.536268], [4.389874, 0.843399, 13.15572], [4.386822, 3.47619, 12.028495], [2.927061, 1.298794, 10.679949], [5.841008, 3.92236, 9.532078], [4.381248, 1.744964, 8.183531], [4.378195, 4.377754, 7.056307], [5.841727, 2.181431, 5.675758], [5.837213, 5.65954, 15.901835], [5.839812, 8.284573, 17.048125], [4.382546, 6.084018, 18.374719], [4.383979, 8.703626, 19.557189], [7.300411, 6.189869, 0.654838], [7.301844, 8.809476, 1.837307], [5.844578, 6.608922, 3.163901], [5.847177, 9.233954, 4.310191], [4.384503, 7.875893, 14.536268], [5.848035, 5.67957, 13.15572], [5.844982, 8.31236, 12.028495], [4.385221, 6.134964, 10.679949], [7.299168, 8.75853, 9.532078], [5.839408, 6.581134, 8.183531], [5.836355, 9.213925, 7.056307], [7.299887, 7.017601, 5.675758], [7.295373, 0.82337, 15.901835], [7.297973, 3.448402, 17.048125], [5.840706, 1.247848, 18.374719], [5.842139, 3.867455, 19.557189], [0.00961, 1.353698, 0.654838], [0.011043, 3.973306, 1.837307], [7.302738, 1.772751, 3.163901], [7.305337, 4.397784, 4.310191], [5.842663, 3.039723, 14.536268], [7.306195, 0.843399, 13.15572], [7.303142, 3.47619, 12.028495], [5.843382, 1.298794, 10.679949], [0.008368, 3.92236, 9.532078], [7.297568, 1.744964, 8.183531], [7.294516, 4.377754, 7.056307], [0.009086, 2.181431, 5.675758], [0.004572, 5.65954, 15.901835], [0.007172, 8.284573, 17.048125], [7.298866, 6.084018, 18.374719], [7.300299, 8.703626, 19.557189], [1.46777, 6.189869, 0.654838], [1.469203, 8.809476, 1.837307], [0.011937, 6.608922, 3.163901], [0.014536, 9.233954, 4.310191], [7.300823, 7.875893, 14.536268], [0.015394, 5.67957, 13.15572], [0.012341, 8.31236, 12.028495], [7.301542, 6.134964, 10.679949], [1.466528, 8.75853, 9.532078], [0.006767, 6.581134, 8.183531], [0.003715, 9.213925, 7.056307], [1.467247, 7.017601, 5.675758]]}}, {"cell": "Σ11(113) tilt boundary with one C", "site": "interstitial, with like sites only 2.92 Å apart, 5 neighbours at 2.07–2.15 Å and the next at 3.45", "energy_from_the_grain_eV": -0.518, "k_mesh": [4, 4, 2], "energy_eV": -1263942.9909509406, "stress_GPa": [[0.7403, 0.0165, 0.0182], [0.0165, -0.0421, -0.0689], [0.0182, -0.0689, -0.5199]], "total_site_moment_bohr_magnetons": 0.0, "start_made_by": "relaxation in the learned potential PET-OMat", "start_angstrom": {"symbols": ["Au", "Au", "Au", "Au", "Au", "Au", "Au", "Au", "Au", "Au", "Au", "Au", "Au", "Au", "Au", "Au", "Au", "Au", "Au", "Au", "Au", "Au", "Au", "Au", "Au", "Au", "Au", "Au", "Au", "Au", "Au", "Au", "Au", "Au", "Au", "Au", "Au", "Au", "Au", "Au", "Au", "Au", "Au", "Au", "Au", "Au", "Au", "Au", "Au", "Au", "Au", "Au", "Au", "Au", "Au", "Au", "Au", "Au", "Au", "Au", "Au", "Au", "Au", "Au", "Au", "Au", "Au", "Au", "Au", "Au", "Au", "Au", "Au", "Au", "Au", "Au", "Au", "Au", "Au", "Au", "Au", "Au", "Au", "Au", "Au", "Au", "Au", "Au", "Au", "Au", "Au", "Au", "Au", "Au", "Au", "Au", "C"], "cell": [[8.748961, 0.0, 0.0], [0.0, 9.672341, 0.0], [-1.45816, 0.322411, 20.203903]], "positions": [[1.462628, 0.822487, 15.904042], [1.460705, 3.443852, 17.054958], [0.010262, 1.259012, 18.373798], [0.009686, 3.880529, 19.575841], [2.923796, 1.372432, 0.647499], [2.933695, 3.997376, 1.841578], [1.469876, 1.80055, 3.151901], [1.477348, 4.421737, 4.309287], [0.009487, 3.039978, 14.541991], [1.471607, 0.856294, 13.163836], [1.470502, 3.488665, 12.019502], [0.014325, 1.318706, 10.69663], [2.9292, 3.947386, 9.5364], [1.467394, 1.776174, 8.20412], [1.460895, 4.405067, 7.066489], [2.900232, 2.161299, 5.679178], [2.915801, 5.650921, 15.90874], [2.922425, 8.281552, 17.044173], [1.466446, 6.083151, 18.36862], [1.469224, 8.716688, 19.540777], [4.380785, 6.192546, 0.628572], [4.381466, 8.814805, 1.809742], [2.919036, 6.651317, 3.134992], [2.919618, 9.257062, 4.303217], [1.466377, 7.875042, 14.545749], [2.932922, 5.677656, 13.171403], [2.92798, 8.322165, 12.05358], [1.469548, 6.154494, 10.714742], [4.379479, 8.763744, 9.570241], [2.911645, 6.626957, 8.221527], [2.911046, 9.239883, 7.072706], [4.352985, 7.102136, 5.681748], [4.379273, 0.818736, 15.906403], [4.378295, 3.441659, 17.047828], [2.924975, 1.251834, 18.371551], [2.927191, 3.86957, 19.553999], [5.841557, 1.355343, 0.644601], [5.84412, 3.965473, 1.835402], [4.38268, 1.760118, 3.146407], [4.325552, 4.459029, 4.286468], [2.920841, 3.038693, 14.538488], [4.388266, 0.848706, 13.165329], [4.389265, 3.479204, 12.040131], [2.927164, 1.319628, 10.696344], [5.841209, 3.912662, 9.541879], [4.379718, 1.732539, 8.211], [4.309547, 4.436695, 7.092912], [5.842027, 1.896555, 5.68027], [5.832658, 5.650741, 15.909344], [5.840344, 8.280843, 17.046192], [4.382143, 6.081425, 18.368788], [4.38597, 8.707229, 19.540046], [7.305206, 6.192577, 0.628833], [7.308723, 8.81505, 1.809768], [5.847504, 6.609923, 3.102946], [5.847426, 9.155072, 4.281372], [4.382571, 7.873272, 14.547727], [5.848647, 5.677274, 13.17162], [5.845566, 8.313061, 12.054605], [4.38275, 6.135504, 10.711915], [7.307075, 8.76234, 9.570356], [5.840842, 6.582978, 8.248787], [5.839095, 9.140289, 7.093514], [7.331735, 7.10208, 5.680703], [7.296522, 0.82207, 15.90896], [7.298036, 3.444016, 17.056957], [5.841781, 1.252143, 18.373047], [5.841045, 3.870038, 19.55538], [0.011358, 1.3729, 0.64774], [0.00731, 3.99739, 1.842219], [7.30595, 1.760057, 3.145996], [7.378401, 4.457698, 4.286579], [5.840444, 3.035673, 14.546594], [7.304969, 0.847959, 13.167239], [7.301981, 3.478641, 12.041943], [5.845588, 1.299635, 10.699237], [0.003541, 3.945965, 9.536418], [7.303952, 1.730069, 8.211004], [7.361993, 4.434674, 7.092033], [0.033492, 2.158158, 5.680353], [0.000409, 5.652643, 15.911252], [0.007728, 8.283502, 17.046705], [7.298318, 6.082928, 18.368744], [7.303859, 8.716952, 19.541453], [1.468744, 6.210282, 0.62846], [1.470643, 8.834222, 1.820083], [0.027087, 6.651292, 3.13521], [0.026007, 9.256687, 4.30277], [7.299963, 7.874151, 14.549433], [0.015105, 5.677455, 13.173164], [0.013194, 8.321231, 12.054032], [7.306034, 6.134345, 10.712055], [1.468831, 8.785681, 9.56], [0.020351, 6.62544, 8.221083], [0.019416, 9.237708, 7.072738], [1.468203, 7.045477, 5.67989], [5.838428, 3.878458, 5.683609]]}, "relaxed_by_dft_angstrom": {"symbols": ["Au", "Au", "Au", "Au", "Au", "Au", "Au", "Au", "Au", "Au", "Au", "Au", "Au", "Au", "Au", "Au", "Au", "Au", "Au", "Au", "Au", "Au", "Au", "Au", "Au", "Au", "Au", "Au", "Au", "Au", "Au", "Au", "Au", "Au", "Au", "Au", "Au", "Au", "Au", "Au", "Au", "Au", "Au", "Au", "Au", "Au", "Au", "Au", "Au", "Au", "Au", "Au", "Au", "Au", "Au", "Au", "Au", "Au", "Au", "Au", "Au", "Au", "Au", "Au", "Au", "Au", "Au", "Au", "Au", "Au", "Au", "Au", "Au", "Au", "Au", "Au", "Au", "Au", "Au", "Au", "Au", "Au", "Au", "Au", "Au", "Au", "Au", "Au", "Au", "Au", "Au", "Au", "Au", "Au", "Au", "Au", "C"], "cell": [[8.748961, 0.0, 0.0], [0.0, 9.672341, 0.0], [-1.45816, 0.322411, 20.203903]], "positions": [[1.465099, 0.822044, 15.906277], [1.467015, 3.444861, 17.054241], [0.008849, 1.256558, 18.371973], [0.010111, 3.876125, 19.568466], [2.926822, 1.373742, 0.647852], [2.929857, 3.996161, 1.841195], [1.468047, 1.804266, 3.150273], [1.469778, 4.423422, 4.31003], [0.008818, 3.036481, 14.541412], [1.469443, 0.850908, 13.166979], [1.467494, 3.483647, 12.025649], [0.009733, 1.319606, 10.697649], [2.929339, 3.94632, 9.535037], [1.469684, 1.776863, 8.207779], [1.467852, 4.403912, 7.06596], [2.897982, 2.137388, 5.681405], [2.923273, 5.653241, 15.910058], [2.924131, 8.282921, 17.046095], [1.467823, 6.081729, 18.369015], [1.467258, 8.716336, 19.543042], [4.381789, 6.194266, 0.629529], [4.380552, 8.818334, 1.814109], [2.912612, 6.656695, 3.130505], [2.913167, 9.25392, 4.301126], [1.466549, 7.87243, 14.543426], [2.927288, 5.675922, 13.170284], [2.926268, 8.321804, 12.050561], [1.468053, 6.149249, 10.716363], [4.381948, 8.766091, 9.566068], [2.910298, 6.630362, 8.225431], [2.913177, 9.234922, 7.073507], [4.352711, 7.100174, 5.680715], [4.383217, 0.818852, 15.909059], [4.381083, 3.443162, 17.050624], [2.924564, 1.25202, 18.372557], [2.92835, 3.871758, 19.561555], [5.841324, 1.359789, 0.646533], [5.843927, 3.968572, 1.849797], [4.381673, 1.765911, 3.155559], [4.306796, 4.463401, 4.283895], [2.924546, 3.040267, 14.538015], [4.386763, 0.848057, 13.165916], [4.387993, 3.482223, 12.032542], [2.929726, 1.320694, 10.697557], [5.842224, 3.91997, 9.527719], [4.384848, 1.737223, 8.204116], [4.301627, 4.436826, 7.088358], [5.844255, 1.868335, 5.680474], [5.840626, 5.651519, 15.910683], [5.840136, 8.278439, 17.050503], [4.382522, 6.080631, 18.368326], [4.38259, 8.706208, 19.545232], [7.304862, 6.194001, 0.629141], [7.304652, 8.817854, 1.812303], [5.845392, 6.601502, 3.107517], [5.843326, 9.146072, 4.275585], [4.384601, 7.870357, 14.544858], [5.845258, 5.676244, 13.170203], [5.844353, 8.313625, 12.050628], [4.381385, 6.138456, 10.712847], [7.304959, 8.766591, 9.564955], [5.84165, 6.577597, 8.243036], [5.843396, 9.135608, 7.096876], [7.333309, 7.099972, 5.680206], [7.297483, 0.816892, 15.908059], [7.298886, 3.442246, 17.055837], [5.840347, 1.250805, 18.373769], [5.839508, 3.873835, 19.561307], [0.007625, 1.374902, 0.646278], [0.009554, 3.997774, 1.842041], [7.303327, 1.765473, 3.153183], [7.384489, 4.459503, 4.288036], [5.841359, 3.041789, 14.545228], [7.302065, 0.8481, 13.165592], [7.299319, 3.480891, 12.03478], [5.843674, 1.305179, 10.698751], [0.0071, 3.945507, 9.535958], [7.304407, 1.736572, 8.204362], [7.37974, 4.436734, 7.093112], [0.040302, 2.138257, 5.682511], [0.007016, 5.650615, 15.910977], [0.009648, 8.281954, 17.047933], [7.301446, 6.081657, 18.369599], [7.300508, 8.715971, 19.543899], [1.468922, 6.205461, 0.626787], [1.467832, 8.839959, 1.813725], [0.025741, 6.656744, 3.132665], [0.023369, 9.254672, 4.301075], [7.300367, 7.872858, 14.546937], [0.010492, 5.674983, 13.172371], [0.010614, 8.320623, 12.051275], [7.303372, 6.136786, 10.712013], [1.468856, 8.79049, 9.565349], [0.024427, 6.630229, 8.225474], [0.025052, 9.23493, 7.073267], [1.468995, 7.033221, 5.681155], [5.842442, 3.935255, 5.682996]]}}, {"cell": "Σ11(113) tilt boundary with one C", "site": "interstitial, with like sites only 2.92 Å apart, 4 neighbours at 2.03–2.05 Å and the next at 2.97", "energy_from_the_grain_eV": -0.235, "k_mesh": [4, 4, 2], "energy_eV": -1263942.6772660618, "stress_GPa": [[0.329, 0.0, 0.0239], [0.0, -0.0877, -0.0404], [0.0239, -0.0404, -1.0055]], "total_site_moment_bohr_magnetons": 0.0, "start_made_by": "relaxation in the learned potential PET-OMat", "start_angstrom": {"symbols": ["Au", "Au", "Au", "Au", "Au", "Au", "Au", "Au", "Au", "Au", "Au", "Au", "Au", "Au", "Au", "Au", "Au", "Au", "Au", "Au", "Au", "Au", "Au", "Au", "Au", "Au", "Au", "Au", "Au", "Au", "Au", "Au", "Au", "Au", "Au", "Au", "Au", "Au", "Au", "Au", "Au", "Au", "Au", "Au", "Au", "Au", "Au", "Au", "Au", "Au", "Au", "Au", "Au", "Au", "Au", "Au", "Au", "Au", "Au", "Au", "Au", "Au", "Au", "Au", "Au", "Au", "Au", "Au", "Au", "Au", "Au", "Au", "Au", "Au", "Au", "Au", "Au", "Au", "Au", "Au", "Au", "Au", "Au", "Au", "Au", "Au", "Au", "Au", "Au", "Au", "Au", "Au", "Au", "Au", "Au", "Au", "C"], "cell": [[8.748961, 0.0, 0.0], [0.0, 9.672341, 0.0], [-1.45816, 0.322411, 20.203903]], "positions": [[1.455505, 0.763888, 15.900708], [1.460415, 3.392918, 17.045823], [-0.000774, 1.210185, 18.351134], [0.001603, 3.85734, 19.542395], [2.904593, 1.346743, 0.574251], [2.911395, 4.014408, 1.817278], [1.453618, 1.842268, 3.144662], [1.452419, 4.495847, 4.316109], [0.00754, 2.987029, 14.538467], [1.475965, 0.798144, 13.17012], [1.47696, 3.443155, 12.043513], [0.013137, 1.281832, 10.728709], [2.924413, 3.927177, 9.548575], [1.439975, 1.761784, 8.272266], [1.452271, 4.454368, 7.082803], [2.772062, 2.194424, 5.842448], [2.914334, 5.595579, 15.902273], [2.919938, 8.223817, 17.03768], [1.464443, 6.038401, 18.365805], [1.460893, 8.66669, 19.526799], [4.382864, 6.181065, 0.63632], [4.387545, 8.809265, 1.779111], [2.902922, 6.731354, 3.125837], [2.909953, 9.322778, 4.312415], [1.465491, 7.817664, 14.543399], [2.934154, 5.635388, 13.1635], [2.929743, 8.274127, 12.048061], [1.473654, 6.120791, 10.699842], [4.384914, 8.752636, 9.565337], [2.924045, 6.617812, 8.207239], [2.915541, 9.236645, 7.098958], [4.384679, 7.181858, 5.674215], [4.375539, 0.764365, 15.898719], [4.378337, 3.393628, 17.047768], [2.923134, 1.202724, 18.343222], [2.92536, 3.844282, 19.547224], [5.865481, 1.346629, 0.573454], [5.860127, 4.014279, 1.817403], [4.39188, 1.741999, 2.94903], [4.389042, 4.682506, 4.291428], [2.924503, 2.98764, 14.543056], [4.389885, 0.800377, 13.167351], [4.388254, 3.444546, 12.03998], [2.928065, 1.278932, 10.717334], [5.848096, 3.926686, 9.548162], [4.384103, 1.770135, 8.26214], [4.380655, 4.468968, 7.099238], [6.003722, 2.191513, 5.841741], [5.829463, 5.600246, 15.90317], [5.837741, 8.227426, 17.039385], [4.380024, 6.03831, 18.36586], [4.39003, 8.666564, 19.526547], [7.306125, 6.202041, 0.639761], [7.310341, 8.860732, 1.817511], [5.872646, 6.729923, 3.125026], [5.878243, 9.320619, 4.312075], [4.380644, 7.819347, 14.542126], [5.849227, 5.63458, 13.164011], [5.845148, 8.273399, 12.048192], [4.388535, 6.116553, 10.696831], [7.307484, 8.749848, 9.564853], [5.84548, 6.617139, 8.20697], [5.842623, 9.235636, 7.099067], [7.303965, 7.090785, 5.679527], [7.290402, 0.766254, 15.900817], [7.294544, 3.400352, 17.040164], [5.845982, 1.210361, 18.35042], [5.849999, 3.857444, 19.542956], [0.01049, 1.370287, 0.624749], [0.011398, 4.012279, 1.838799], [7.32739, 1.841698, 3.143556], [7.327439, 4.495643, 4.315664], [5.838368, 2.989263, 14.542174], [7.303366, 0.797572, 13.169277], [7.300444, 3.442111, 12.04367], [5.84597, 1.278934, 10.716874], [0.011523, 3.945259, 9.565396], [7.329029, 1.760875, 8.272572], [7.309719, 4.453052, 7.081897], [0.013243, 2.239605, 5.7136], [-0.000982, 5.599285, 15.904052], [0.00167, 8.226615, 17.039391], [7.296338, 6.053018, 18.366235], [7.300158, 8.686394, 19.544619], [1.459873, 6.201586, 0.640065], [1.464259, 8.861109, 1.817323], [0.01342, 6.694054, 3.149103], [0.019804, 9.306271, 4.312243], [7.296675, 7.818283, 14.542882], [0.017236, 5.629178, 13.16504], [0.012978, 8.269216, 12.054604], [7.302585, 6.119872, 10.700294], [1.462555, 8.750141, 9.564562], [0.009755, 6.629822, 8.197776], [0.004448, 9.260087, 7.068473], [1.466767, 7.091345, 5.679949], [4.38508, 2.636082, 4.743065]]}, "relaxed_by_dft_angstrom": {"symbols": ["Au", "Au", "Au", "Au", "Au", "Au", "Au", "Au", "Au", "Au", "Au", "Au", "Au", "Au", "Au", "Au", "Au", "Au", "Au", "Au", "Au", "Au", "Au", "Au", "Au", "Au", "Au", "Au", "Au", "Au", "Au", "Au", "Au", "Au", "Au", "Au", "Au", "Au", "Au", "Au", "Au", "Au", "Au", "Au", "Au", "Au", "Au", "Au", "Au", "Au", "Au", "Au", "Au", "Au", "Au", "Au", "Au", "Au", "Au", "Au", "Au", "Au", "Au", "Au", "Au", "Au", "Au", "Au", "Au", "Au", "Au", "Au", "Au", "Au", "Au", "Au", "Au", "Au", "Au", "Au", "Au", "Au", "Au", "Au", "Au", "Au", "Au", "Au", "Au", "Au", "Au", "Au", "Au", "Au", "Au", "Au", "C"], "cell": [[8.748961, 0.0, 0.0], [0.0, 9.672341, 0.0], [-1.45816, 0.322411, 20.203903]], "positions": [[1.461212, 0.778344, 15.904771], [1.465024, 3.410144, 17.047179], [-0.004305, 1.226398, 18.344846], [0.007112, 3.871444, 19.549737], [2.899559, 1.345148, 0.561062], [2.917873, 4.010185, 1.831198], [1.451754, 1.825811, 3.140402], [1.445887, 4.474812, 4.312436], [0.009131, 3.004828, 14.537661], [1.475391, 0.80978, 13.174051], [1.473435, 3.457669, 12.04359], [0.013106, 1.288576, 10.739393], [2.922943, 3.923261, 9.541791], [1.442754, 1.74941, 8.275169], [1.458799, 4.432081, 7.071685], [2.763669, 2.142528, 5.834759], [2.924593, 5.609628, 15.904113], [2.92403, 8.2392, 17.036148], [1.467385, 6.055135, 18.368455], [1.459659, 8.679235, 19.52511], [4.383716, 6.184867, 0.637586], [4.384773, 8.803981, 1.776852], [2.899303, 6.716078, 3.129482], [2.898257, 9.299932, 4.308986], [1.468545, 7.832378, 14.543295], [2.928239, 5.648574, 13.1628], [2.927997, 8.282062, 12.043759], [1.469959, 6.126989, 10.697567], [4.385719, 8.750818, 9.566242], [2.923924, 6.604283, 8.205578], [2.91956, 9.21641, 7.100634], [4.385184, 7.162647, 5.669782], [4.386191, 0.77628, 15.900295], [4.383393, 3.409055, 17.050182], [2.925696, 1.216775, 18.339738], [2.924597, 3.854495, 19.552751], [5.869882, 1.345883, 0.565106], [5.851597, 4.010284, 1.830868], [4.383094, 1.720946, 2.922035], [4.383852, 4.660394, 4.318004], [2.927344, 3.001536, 14.544371], [4.384031, 0.812167, 13.167983], [4.384811, 3.456841, 12.037775], [2.926416, 1.287147, 10.720775], [5.847193, 3.920002, 9.541101], [4.38312, 1.744018, 8.256031], [4.386049, 4.442741, 7.108638], [6.008547, 2.13863, 5.849677], [5.838036, 5.614618, 15.903208], [5.843592, 8.241837, 17.041812], [4.380798, 6.05706, 18.366579], [4.389361, 8.680263, 19.525578], [7.301771, 6.204206, 0.646166], [7.308546, 8.861055, 1.815082], [5.869561, 6.717073, 3.132149], [5.870806, 9.301362, 4.310142], [4.383545, 7.832918, 14.538809], [5.842354, 5.646703, 13.160829], [5.843787, 8.282282, 12.045145], [4.386287, 6.118269, 10.693744], [7.306959, 8.757244, 9.565181], [5.848796, 6.602892, 8.205857], [5.852781, 9.212515, 7.101499], [7.306216, 7.066701, 5.680241], [7.297691, 0.780406, 15.898851], [7.299228, 3.419867, 17.044305], [5.852838, 1.22652, 18.347286], [5.843037, 3.873207, 19.549682], [0.009241, 1.381877, 0.626471], [0.009675, 4.007032, 1.840702], [7.317943, 1.82677, 3.147601], [7.323562, 4.473882, 4.312833], [5.840438, 3.003334, 14.541518], [7.296739, 0.811953, 13.168135], [7.296729, 3.45765, 12.042129], [5.841343, 1.286211, 10.720455], [0.011819, 3.93975, 9.559191], [7.330987, 1.747607, 8.280602], [7.312238, 4.431014, 7.0726], [0.012536, 2.208085, 5.71505], [0.008265, 5.615053, 15.904857], [0.004379, 8.240224, 17.041688], [7.298044, 6.064768, 18.372095], [7.298804, 8.69389, 19.545733], [1.463708, 6.202648, 0.646421], [1.461081, 8.860134, 1.812739], [0.010192, 6.682989, 3.149695], [0.011614, 9.289437, 4.311707], [7.298821, 7.832086, 14.541362], [0.011146, 5.648127, 13.161822], [0.009819, 8.28477, 12.054336], [7.30113, 6.125338, 10.695455], [1.464356, 8.756643, 9.564732], [0.011776, 6.617508, 8.201281], [0.011328, 9.24231, 7.070375], [1.465279, 7.067738, 5.679277], [4.393057, 2.657426, 4.732019]]}}, {"cell": "Σ11(113) tilt boundary with one C", "site": "in place of one Au, 1.4 Å from site 1, with like sites only 2.75 Å apart, 5 neighbours at 2.08–2.14 Å and the next at 3.45", "energy_from_the_grain_eV": -0.004, "k_mesh": [4, 4, 2], "energy_eV": -1250778.983916111, "stress_GPa": [[1.2693, 0.0204, -0.0094], [0.0204, 0.4749, -0.4532], [-0.0094, -0.4532, -0.2289]], "total_site_moment_bohr_magnetons": 0.0, "start_made_by": "relaxation in the learned potential PET-OMat", "start_angstrom": {"symbols": ["Au", "Au", "Au", "Au", "Au", "Au", "Au", "Au", "Au", "Au", "Au", "Au", "Au", "Au", "Au", "Au", "Au", "Au", "Au", "Au", "Au", "Au", "Au", "Au", "Au", "Au", "Au", "Au", "Au", "Au", "Au", "Au", "Au", "Au", "Au", "Au", "Au", "Au", "Au", "Au", "Au", "Au", "Au", "Au", "Au", "Au", "C", "Au", "Au", "Au", "Au", "Au", "Au", "Au", "Au", "Au", "Au", "Au", "Au", "Au", "Au", "Au", "Au", "Au", "Au", "Au", "Au", "Au", "Au", "Au", "Au", "Au", "Au", "Au", "Au", "Au", "Au", "Au", "Au", "Au", "Au", "Au", "Au", "Au", "Au", "Au", "Au", "Au", "Au", "Au", "Au", "Au", "Au", "Au", "Au", "Au"], "cell": [[8.748961, 0.0, 0.0], [0.0, 9.672341, 0.0], [-1.45816, 0.322411, 20.203903]], "positions": [[1.504252, 0.79772, 15.879124], [1.510741, 3.398672, 17.053921], [0.058202, 1.159415, 18.347588], [0.058897, 3.763008, 19.543364], [2.973968, 1.229176, 0.609871], [3.014267, 3.865071, 1.897317], [1.51168, 1.605934, 3.049655], [1.519989, 4.297467, 4.231097], [0.056175, 3.063804, 14.534646], [1.515561, 0.92959, 13.13288], [1.512696, 3.593574, 12.02888], [0.057051, 1.511865, 10.64517], [2.948314, 4.14933, 9.476605], [1.48533, 2.067209, 8.072786], [0.051813, 4.52098, 6.705059], [2.941546, 2.098426, 5.428442], [2.960678, 5.633634, 15.916575], [2.966654, 8.235754, 17.052064], [1.515302, 5.999935, 18.393601], [1.519742, 8.58949, 19.561273], [4.430998, 6.04755, 0.697384], [4.435473, 8.637126, 1.844636], [3.016443, 6.460968, 3.242549], [2.970505, 9.120076, 4.30667], [1.508223, 7.897151, 14.543569], [2.978061, 5.746551, 13.172923], [2.971958, 8.414037, 12.057526], [1.513892, 6.275292, 10.711839], [4.428991, 8.993582, 9.590882], [2.969179, 6.838082, 8.283288], [2.945085, 9.406979, 7.101027], [4.43315, 7.147976, 5.754103], [4.419919, 0.798032, 15.881957], [4.42173, 3.399341, 17.052244], [2.970171, 1.166984, 18.351994], [2.972919, 3.764584, 19.579854], [5.891041, 1.228721, 0.608987], [5.854428, 3.865485, 1.89669], [4.438783, 1.653503, 3.038685], [2.986761, 4.693229, 6.574092], [2.968991, 3.063321, 14.536368], [4.432506, 0.930853, 13.135329], [4.430176, 3.59151, 12.01317], [2.952674, 1.504193, 10.670141], [5.908744, 4.149619, 9.477573], [4.428339, 2.009479, 8.258199], [4.424018, 3.134403, 6.528155], [5.927122, 2.099886, 5.430356], [5.876789, 5.632123, 15.912619], [5.88228, 8.228984, 17.050099], [4.422944, 6.000145, 18.392804], [4.427908, 8.589248, 19.560464], [7.334934, 6.04161, 0.679583], [7.355314, 8.651036, 1.819349], [5.856995, 6.46228, 3.242466], [5.914366, 9.121819, 4.307251], [4.427313, 7.897792, 14.54396], [5.890223, 5.7472, 13.169636], [5.891547, 8.41579, 12.056335], [4.430986, 6.277473, 10.707038], [7.348459, 8.990469, 9.584324], [5.887975, 6.837764, 8.282577], [5.899662, 9.407233, 7.101768], [7.355978, 7.010755, 5.754291], [7.337722, 0.792093, 15.881099], [7.338607, 3.393351, 17.02549], [5.883657, 1.158594, 18.346496], [5.886094, 3.762899, 19.543813], [0.058001, 1.220177, 0.587189], [0.060595, 3.838714, 1.805588], [7.364837, 1.607464, 3.049659], [7.364195, 4.298876, 4.230056], [5.878166, 3.061466, 14.527447], [7.352594, 0.930301, 13.134689], [7.351709, 3.593692, 12.029262], [5.910884, 1.504733, 10.670977], [0.053796, 4.12747, 9.481645], [7.372261, 2.066136, 8.074599], [5.881617, 4.680882, 6.577474], [0.059763, 2.014549, 5.518137], [0.045308, 5.632092, 15.914778], [0.051996, 8.229173, 17.053389], [7.342713, 5.988241, 18.389404], [7.347629, 8.574657, 19.549989], [1.526735, 6.041126, 0.678829], [1.515673, 8.650093, 1.818987], [0.062934, 6.509201, 3.165747], [0.067496, 9.083274, 4.334403], [7.34616, 7.897185, 14.541621], [0.059733, 5.755005, 13.171414], [0.057345, 8.421936, 12.041962], [7.349346, 6.276374, 10.711302], [1.509625, 8.990362, 9.584694], [0.054186, 6.795068, 8.274921], [0.047753, 9.35777, 7.110397], [1.510351, 7.012207, 5.755923]]}, "relaxed_by_dft_angstrom": {"symbols": ["Au", "Au", "Au", "Au", "Au", "Au", "Au", "Au", "Au", "Au", "Au", "Au", "Au", "Au", "Au", "Au", "Au", "Au", "Au", "Au", "Au", "Au", "Au", "Au", "Au", "Au", "Au", "Au", "Au", "Au", "Au", "Au", "Au", "Au", "Au", "Au", "Au", "Au", "Au", "Au", "Au", "Au", "Au", "Au", "Au", "Au", "C", "Au", "Au", "Au", "Au", "Au", "Au", "Au", "Au", "Au", "Au", "Au", "Au", "Au", "Au", "Au", "Au", "Au", "Au", "Au", "Au", "Au", "Au", "Au", "Au", "Au", "Au", "Au", "Au", "Au", "Au", "Au", "Au", "Au", "Au", "Au", "Au", "Au", "Au", "Au", "Au", "Au", "Au", "Au", "Au", "Au", "Au", "Au", "Au", "Au"], "cell": [[8.748961, 0.0, 0.0], [0.0, 9.672341, 0.0], [-1.45816, 0.322411, 20.203903]], "positions": [[1.508697, 0.791663, 15.864477], [1.514074, 3.391118, 17.057975], [0.059639, 1.156521, 18.33741], [0.058409, 3.772389, 19.546471], [2.975763, 1.242617, 0.601472], [3.013731, 3.878874, 1.89754], [1.504418, 1.618613, 3.044344], [1.514814, 4.294696, 4.224323], [0.056066, 3.073581, 14.531748], [1.506983, 0.952003, 13.118375], [1.513816, 3.615128, 12.021294], [0.054709, 1.52078, 10.644286], [2.946084, 4.145669, 9.455377], [1.486778, 2.026606, 8.086975], [0.062572, 4.519589, 6.694731], [2.927251, 2.061398, 5.419709], [2.965457, 5.624622, 15.919677], [2.968706, 8.231242, 17.053945], [1.515782, 6.001752, 18.39782], [1.515973, 8.598377, 19.565756], [4.430332, 6.067424, 0.694351], [4.433235, 8.660221, 1.849338], [3.016416, 6.464056, 3.237936], [2.964538, 9.108015, 4.313355], [1.510234, 7.900612, 14.545695], [2.975022, 5.763816, 13.174893], [2.971061, 8.425585, 12.062981], [1.51598, 6.270691, 10.712286], [4.42939, 8.986416, 9.595285], [2.981135, 6.822636, 8.286133], [2.95352, 9.391402, 7.103629], [4.43649, 7.094609, 5.749352], [4.424875, 0.79244, 15.86797], [4.423966, 3.389917, 17.057294], [2.969344, 1.158535, 18.340914], [2.972366, 3.771243, 19.58205], [5.887946, 1.241875, 0.601077], [5.851288, 3.883672, 1.900252], [4.435054, 1.655574, 3.039219], [2.964718, 4.664912, 6.567697], [2.969645, 3.070459, 14.533624], [4.430287, 0.949891, 13.122405], [4.428126, 3.607636, 12.003537], [2.949035, 1.508555, 10.669982], [5.914656, 4.145506, 9.460082], [4.432787, 1.994353, 8.273847], [4.431733, 3.110692, 6.517555], [5.943819, 2.062067, 5.426433], [5.883496, 5.622622, 15.922877], [5.884361, 8.223896, 17.052609], [4.42226, 6.003412, 18.395376], [4.42686, 8.597211, 19.566314], [7.337668, 6.067937, 0.684094], [7.352046, 8.683027, 1.824508], [5.855254, 6.469022, 3.234334], [5.908608, 9.111751, 4.313763], [4.428174, 7.901015, 14.547096], [5.884715, 5.761661, 13.178635], [5.889684, 8.42258, 12.062944], [4.431064, 6.269744, 10.714412], [7.348462, 8.977746, 9.592534], [5.885051, 6.820482, 8.285834], [5.901112, 9.389521, 7.10568], [7.35723, 6.997574, 5.758702], [7.34173, 0.785027, 15.869657], [7.340446, 3.381615, 17.034016], [5.881384, 1.153656, 18.336669], [5.882914, 3.773409, 19.548507], [0.05548, 1.244368, 0.576362], [0.058717, 3.860005, 1.808866], [7.362766, 1.622041, 3.045612], [7.353822, 4.298851, 4.226145], [5.879163, 3.073854, 14.524784], [7.352512, 0.951879, 13.12453], [7.346726, 3.613726, 12.025701], [5.909083, 1.505918, 10.675001], [0.055342, 4.121777, 9.463423], [7.37366, 2.023966, 8.096781], [5.903823, 4.663543, 6.568684], [0.057796, 1.991684, 5.533977], [0.048397, 5.624144, 15.922495], [0.054116, 8.224865, 17.055833], [7.344567, 5.995739, 18.400206], [7.34644, 8.593352, 19.556331], [1.52627, 6.068058, 0.68696], [1.514308, 8.683725, 1.823442], [0.061319, 6.524001, 3.175588], [0.061964, 9.088869, 4.327225], [7.347128, 7.900324, 14.543982], [0.05723, 5.767659, 13.17764], [0.055406, 8.422951, 12.047502], [7.346226, 6.270368, 10.713325], [1.511474, 8.979277, 9.592325], [0.058623, 6.786389, 8.28457], [0.051179, 9.331953, 7.108461], [1.513514, 6.99921, 5.758861]]}}, {"cell": "clean Σ5(100) twist boundary", "k_mesh": [4, 4, 2], "energy_eV": -1316346.947718376, "stress_GPa": [[1.8846, -0.038, -0.0541], [-0.038, 1.7833, 0.018], [-0.0541, 0.018, 0.1908]], "total_site_moment_bohr_magnetons": 0.0, "start_made_by": "relaxation in the learned potential PET-OMat", "start_angstrom": {"symbols": ["Au", "Au", "Au", "Au", "Au", "Au", "Au", "Au", "Au", "Au", "Au", "Au", "Au", "Au", "Au", "Au", "Au", "Au", "Au", "Au", "Au", "Au", "Au", "Au", "Au", "Au", "Au", "Au", "Au", "Au", "Au", "Au", "Au", "Au", "Au", "Au", "Au", "Au", "Au", "Au", "Au", "Au", "Au", "Au", "Au", "Au", "Au", "Au", "Au", "Au", "Au", "Au", "Au", "Au", "Au", "Au", "Au", "Au", "Au", "Au", "Au", "Au", "Au", "Au", "Au", "Au", "Au", "Au", "Au", "Au", "Au", "Au", "Au", "Au", "Au", "Au", "Au", "Au", "Au", "Au", "Au", "Au", "Au", "Au", "Au", "Au", "Au", "Au", "Au", "Au", "Au", "Au", "Au", "Au", "Au", "Au", "Au", "Au", "Au", "Au"], "cell": [[8.748961, -2.91632, 0.0], [2.91632, 8.748961, 0.0], [1.749792, -0.583264, 21.268301]], "positions": [[10.52832, 2.248546, 17.20622], [4.685574, 2.324675, 16.860195], [4.673985, 5.31329, 17.206249], [7.675675, 2.337467, 17.205697], [10.43812, -0.601266, 17.205359], [11.928068, 3.802462, 19.191777], [6.127068, 3.735578, 19.197805], [9.05504, 0.870618, 19.289798], [3.24663, 0.924336, 19.188972], [3.276237, 3.7679, 19.193999], [0.018773, 0.001207, 0.010574], [10.527249, -0.582976, 21.277035], [10.520151, 2.338549, 21.267928], [2.93247, 2.913242, 0.02152], [2.925372, 5.834768, 0.012413], [1.524553, 1.449329, 2.097671], [10.176384, 1.483891, 2.09545], [10.205991, 4.327455, 2.100476], [4.397581, 4.381173, 1.99965], [7.325553, 1.516214, 2.091643], [2.9243, 3.003246, 4.083229], [3.014501, 5.853057, 4.08409], [5.776946, 2.914324, 4.083752], [8.778636, -0.061499, 4.0832], [8.767047, 2.927117, 4.429254], [2.695462, 1.97962, 14.71824], [10.855504, 3.252784, 14.71735], [4.333188, 4.31359, 14.71738], [6.668658, 2.67314, 14.717902], [9.053063, 0.868845, 15.063404], [4.685056, 2.32728, 12.633801], [4.145741, 6.396571, 12.731822], [9.364015, -1.114792, 12.734627], [8.74641, 2.862464, 12.725794], [11.046468, 1.177823, 12.729601], [9.642631, -3.206745, 10.644724], [9.058894, 0.871101, 10.633778], [2.635133, 2.047729, 10.646564], [10.817488, 3.204062, 10.642885], [4.393726, 4.380691, 10.655671], [8.767564, 2.924512, 8.655648], [2.406153, 4.073968, 8.559848], [4.706211, 2.389328, 8.563655], [4.088606, 6.366584, 8.554822], [9.30688, -1.14478, 8.557627], [10.757159, 3.272172, 6.571209], [4.399557, 4.382946, 6.226045], [6.783963, 2.578652, 6.571547], [9.119432, 0.938202, 6.572069], [2.597117, 1.999008, 6.572098], [4.695679, -0.667775, 17.20622], [10.518215, 5.240995, 16.860195], [7.590305, -0.519351, 17.206249], [1.843034, -0.578853, 17.205697], [7.521799, 5.231375, 17.205359], [6.095427, 0.886142, 19.191777], [9.043388, -2.097063, 19.197805], [6.138719, 6.703259, 19.289798], [9.079271, 3.840657, 19.188972], [9.108878, 6.684221, 19.193999], [5.851414, 2.917528, 0.010574], [7.610928, 5.249665, 21.277035], [4.68751, -0.577771, 21.267928], [8.765111, 5.829563, 0.02152], [5.841692, 0.002127, 0.012413], [7.357194, 4.36565, 2.097671], [4.343743, -1.432429, 2.09545], [4.37335, 1.411135, 2.100476], [7.313901, -1.451468, 1.99965], [4.409232, 7.348855, 2.091643], [8.756941, 5.919566, 4.083229], [5.930821, 0.020416, 4.08409], [11.609587, 5.830644, 4.083752], [5.862316, 5.771142, 4.0832], [2.934406, 0.010796, 4.429254], [8.528103, 4.89594, 14.71824], [5.022863, 0.336463, 14.71735], [7.249509, -1.519051, 14.71738], [9.584978, -3.159501, 14.717902], [6.136743, 6.701486, 15.063404], [10.517697, 5.2436, 12.633801], [7.062061, 0.56393, 12.731822], [6.447695, 4.717849, 12.734627], [2.913769, -0.053857, 12.725794], [5.213827, -1.738497, 12.729601], [6.72631, 2.625896, 10.644724], [6.142574, 6.703742, 10.633778], [8.467774, 4.96405, 10.646564], [4.984847, 0.287742, 10.642885], [7.310047, -1.45195, 10.655671], [2.934923, 0.008191, 8.655648], [5.322473, -1.758673, 8.559848], [10.538852, 5.305648, 8.563655], [7.004926, 0.533943, 8.554822], [6.39056, 4.687861, 8.557627], [4.924518, 0.355851, 6.571209], [7.315878, -1.449695, 6.226045], [3.867642, 8.411293, 6.571547], [6.203112, 6.770843, 6.572069], [8.429758, 4.915328, 6.572098]]}, "relaxed_by_dft_angstrom": {"symbols": ["Au", "Au", "Au", "Au", "Au", "Au", "Au", "Au", "Au", "Au", "Au", "Au", "Au", "Au", "Au", "Au", "Au", "Au", "Au", "Au", "Au", "Au", "Au", "Au", "Au", "Au", "Au", "Au", "Au", "Au", "Au", "Au", "Au", "Au", "Au", "Au", "Au", "Au", "Au", "Au", "Au", "Au", "Au", "Au", "Au", "Au", "Au", "Au", "Au", "Au", "Au", "Au", "Au", "Au", "Au", "Au", "Au", "Au", "Au", "Au", "Au", "Au", "Au", "Au", "Au", "Au", "Au", "Au", "Au", "Au", "Au", "Au", "Au", "Au", "Au", "Au", "Au", "Au", "Au", "Au", "Au", "Au", "Au", "Au", "Au", "Au", "Au", "Au", "Au", "Au", "Au", "Au", "Au", "Au", "Au", "Au", "Au", "Au", "Au", "Au"], "cell": [[8.748961, -2.91632, 0.0], [2.91632, 8.748961, 0.0], [1.749792, -0.583264, 21.268301]], "positions": [[10.526207, 2.264002, 17.208182], [4.684093, 2.327112, 16.847706], [4.674184, 5.304876, 17.207951], [7.659124, 2.337966, 17.210229], [10.451172, -0.59909, 17.207412], [11.932421, 3.810074, 19.191038], [6.125629, 3.748337, 19.205041], [9.05925, 0.8701, 19.289341], [3.245659, 0.915497, 19.188831], [3.271506, 3.769402, 19.191925], [0.018774, 0.001207, 0.010574], [10.532606, -0.584734, 21.27878], [10.524332, 2.340078, 21.271041], [2.928289, 2.911713, 0.018408], [2.920015, 5.836526, 0.010669], [1.5202, 1.441717, 2.098411], [10.181115, 1.48239, 2.097524], [10.206961, 4.336295, 2.100617], [4.393371, 4.381691, 2.000107], [7.326992, 1.503454, 2.084407], [2.926414, 2.98779, 4.081267], [3.001449, 5.850881, 4.082037], [5.793497, 2.913825, 4.07922], [8.778437, -0.053084, 4.081498], [8.768527, 2.92468, 4.441743], [2.686326, 1.989192, 14.716188], [10.850295, 3.246172, 14.715649], [4.344153, 4.324686, 14.715418], [6.682198, 2.663608, 14.71337], [9.05571, 0.869907, 15.075893], [4.681378, 2.329391, 12.634258], [4.146825, 6.405272, 12.732562], [9.359488, -1.122446, 12.734768], [8.755216, 2.871808, 12.718558], [11.051153, 1.176186, 12.731675], [9.642631, -3.206745, 10.644724], [9.061322, 0.867369, 10.63689], [2.629792, 2.049537, 10.64482], [10.822828, 3.202255, 10.644629], [4.391299, 4.384423, 10.652558], [8.771243, 2.922401, 8.655191], [2.401467, 4.075605, 8.557774], [4.697404, 2.379983, 8.570891], [4.093133, 6.374237, 8.554681], [9.305796, -1.153481, 8.556887], [10.766295, 3.262599, 6.573261], [4.396911, 4.381885, 6.213555], [6.770423, 2.588183, 6.576078], [9.108468, 0.927105, 6.574031], [2.602325, 2.005619, 6.5738], [4.693566, -0.652319, 17.208182], [10.516734, 5.243432, 16.847706], [7.590505, -0.527765, 17.207951], [1.826484, -0.578354, 17.210229], [7.534852, 5.233551, 17.207412], [6.09978, 0.893754, 19.191038], [9.041949, -2.084303, 19.205041], [6.142929, 6.702741, 19.289341], [9.0783, 3.831817, 19.188831], [9.104147, 6.685722, 19.191925], [5.851414, 2.917528, 0.010574], [7.616285, 5.247906, 21.27878], [4.691691, -0.576242, 21.271041], [8.760929, 5.828033, 0.018408], [5.836336, 0.003885, 0.010669], [7.352841, 4.358038, 2.098411], [4.348474, -1.433931, 2.097524], [4.374321, 1.419974, 2.100617], [7.309692, -1.450949, 2.000107], [4.410671, 7.336095, 2.084407], [8.759055, 5.90411, 4.081267], [5.917769, 0.018241, 4.082037], [11.626137, 5.830146, 4.07922], [5.862116, 5.779556, 4.081498], [2.935887, 0.008359, 4.441743], [8.518966, 4.905513, 14.716188], [5.017655, 0.329852, 14.715649], [7.260473, -1.507954, 14.715418], [9.598518, -3.169032, 14.71337], [6.139389, 6.702547, 15.075893], [10.514018, 5.245711, 12.634258], [7.063145, 0.572632, 12.732562], [6.443167, 4.710195, 12.734768], [2.922576, -0.044512, 12.718558], [5.218513, -1.740134, 12.731675], [6.72631, 2.625896, 10.644724], [6.145001, 6.700009, 10.63689], [8.462433, 4.965857, 10.64482], [4.990188, 0.285934, 10.644629], [7.307619, -1.448218, 10.652558], [2.938603, 0.00608, 8.655191], [5.317788, -1.757035, 8.557774], [10.530045, 5.296304, 8.570891], [7.009453, 0.541597, 8.554681], [6.389475, 4.67916, 8.556887], [4.933654, 0.346279, 6.573261], [7.313232, -1.450756, 6.213555], [3.854103, 8.420824, 6.576078], [6.192147, 6.759746, 6.574031], [8.434966, 4.92194, 6.5738]]}}, {"cell": "Σ5(100) twist boundary with one C", "site": "in place of one Au, 1.3 Å from site 1, with like sites only 2.70 Å apart, 4 neighbours at 2.03–2.10 Å and the next at 3.16", "energy_from_the_grain_eV": -0.502, "k_mesh": [4, 4, 2], "energy_eV": -1303431.320786974, "stress_GPa": [[2.1171, -0.0099, -0.3143], [-0.0099, 1.8341, -0.3527], [-0.3143, -0.3527, 0.6487]], "total_site_moment_bohr_magnetons": 0.0, "start_made_by": "relaxation in the learned potential PET-OMat", "start_angstrom": {"symbols": ["Au", "Au", "Au", "Au", "Au", "Au", "Au", "Au", "Au", "Au", "Au", "Au", "Au", "Au", "Au", "Au", "Au", "Au", "Au", "Au", "Au", "Au", "Au", "Au", "Au", "Au", "C", "Au", "Au", "Au", "Au", "Au", "Au", "Au", "Au", "Au", "Au", "Au", "Au", "Au", "Au", "Au", "Au", "Au", "Au", "Au", "Au", "Au", "Au", "Au", "Au", "Au", "Au", "Au", "Au", "Au", "Au", "Au", "Au", "Au", "Au", "Au", "Au", "Au", "Au", "Au", "Au", "Au", "Au", "Au", "Au", "Au", "Au", "Au", "Au", "Au", "Au", "Au", "Au", "Au", "Au", "Au", "Au", "Au", "Au", "Au", "Au", "Au", "Au", "Au", "Au", "Au", "Au", "Au", "Au", "Au", "Au", "Au", "Au", "Au"], "cell": [[8.748961, -2.91632, 0.0], [2.91632, 8.748961, 0.0], [1.749792, -0.583264, 21.268301]], "positions": [[10.75461, 2.31772, 16.269825], [4.856842, 2.414489, 16.992159], [4.765781, 5.420906, 17.151842], [7.921817, 2.575649, 17.119635], [10.709169, -0.266227, 17.22114], [12.100599, 3.993206, 19.133367], [6.306145, 3.963721, 19.159745], [9.271087, 1.135992, 19.23859], [3.417644, 1.065854, 19.165619], [3.4128, 4.01658, 19.180804], [0.182106, 0.166146, -0.006087], [10.675112, -0.412998, 21.261441], [10.679875, 2.503834, 21.269024], [3.061998, 3.071619, -0.007813], [3.065009, 6.007798, -0.026728], [1.645044, 1.570307, 2.066328], [10.308693, 1.615051, 2.103788], [10.327804, 4.463337, 2.089456], [4.47112, 4.503086, 1.992064], [7.440409, 1.62786, 2.10202], [3.011347, 3.051522, 4.10398], [3.086388, 5.968419, 4.12934], [5.882036, 3.048853, 4.057568], [8.876936, 0.026933, 4.048215], [8.806594, 2.942373, 4.428757], [2.304816, 1.700496, 14.719991], [10.601768, 4.206363, 15.630515], [4.181664, 4.061887, 14.809527], [6.575517, 2.371349, 14.752], [8.901933, 0.664662, 14.864485], [4.526039, 2.211135, 12.660825], [3.944556, 6.102839, 12.793112], [9.085982, -1.369799, 12.719163], [8.621571, 2.645732, 12.677921], [10.906236, 0.949648, 12.780496], [9.488346, -3.405572, 10.635167], [8.918098, 0.679019, 10.635379], [2.478886, 1.865941, 10.657989], [10.699658, 2.98087, 10.669311], [4.289683, 4.21645, 10.684796], [8.669804, 2.804442, 8.660012], [2.291528, 3.913899, 8.575248], [4.568449, 2.250798, 8.561692], [3.982528, 6.227394, 8.58958], [9.19436, -1.306231, 8.544404], [10.686301, 3.114193, 6.583788], [4.375022, 4.328093, 6.241741], [6.672068, 2.455626, 6.568677], [8.996352, 0.830936, 6.610435], [2.48999, 1.909083, 6.523876], [5.003757, -0.466207, 17.252438], [10.657961, 5.568643, 17.167133], [7.846301, -0.295021, 17.25], [2.1394, -0.31392, 16.967786], [7.664271, 5.48173, 17.13235], [6.328578, 1.129429, 19.22428], [9.286312, -1.87565, 19.207], [6.246916, 6.890878, 19.186921], [9.227317, 4.001145, 19.182232], [9.27459, 6.900405, 19.287801], [6.005888, 3.109871, 0.005787], [7.724517, 5.430509, 21.273954], [4.834858, -0.429269, 21.25539], [8.915294, 5.982136, -0.000998], [6.010491, 0.198052, 0.035203], [7.470164, 4.496045, 2.068672], [4.474586, -1.301172, 2.10851], [4.492304, 1.544158, 2.098602], [7.404865, -1.335304, 1.999831], [4.506007, 7.451664, 2.082898], [8.837389, 5.96431, 4.102804], [6.010962, 0.136895, 4.139071], [11.715927, 5.954846, 4.067002], [5.94722, 5.869124, 4.047325], [2.976106, 0.024437, 4.413997], [8.699579, 4.455858, 14.80223], [4.65164, 0.245548, 14.677126], [6.869959, -1.489104, 14.952287], [9.276778, -3.566224, 14.712373], [6.053816, 6.550854, 14.968824], [10.348884, 5.036191, 12.603199], [6.83884, 0.368157, 12.726744], [6.376866, 4.521472, 12.92403], [2.658578, -0.264718, 12.716638], [5.108141, -1.953752, 12.792311], [6.573393, 2.451866, 10.638349], [6.020997, 6.519552, 10.696836], [8.295552, 4.778695, 10.682644], [4.811694, 0.130026, 10.690677], [7.138897, -1.60927, 10.631008], [2.825675, -0.125334, 8.665575], [5.195032, -1.905047, 8.588237], [10.402548, 5.146951, 8.573363], [6.876029, 0.412558, 8.566579], [6.296757, 4.53321, 8.569972], [4.834677, 0.209393, 6.58425], [7.28532, -1.505928, 6.233882], [3.758181, 8.272707, 6.578256], [6.090108, 6.654626, 6.614472], [8.342268, 4.834469, 6.538183]]}, "relaxed_by_dft_angstrom": {"symbols": ["Au", "Au", "Au", "Au", "Au", "Au", "Au", "Au", "Au", "Au", "Au", "Au", "Au", "Au", "Au", "Au", "Au", "Au", "Au", "Au", "Au", "Au", "Au", "Au", "Au", "Au", "C", "Au", "Au", "Au", "Au", "Au", "Au", "Au", "Au", "Au", "Au", "Au", "Au", "Au", "Au", "Au", "Au", "Au", "Au", "Au", "Au", "Au", "Au", "Au", "Au", "Au", "Au", "Au", "Au", "Au", "Au", "Au", "Au", "Au", "Au", "Au", "Au", "Au", "Au", "Au", "Au", "Au", "Au", "Au", "Au", "Au", "Au", "Au", "Au", "Au", "Au", "Au", "Au", "Au", "Au", "Au", "Au", "Au", "Au", "Au", "Au", "Au", "Au", "Au", "Au", "Au", "Au", "Au", "Au", "Au", "Au", "Au", "Au", "Au"], "cell": [[8.748961, -2.91632, 0.0], [2.91632, 8.748961, 0.0], [1.749792, -0.583264, 21.268301]], "positions": [[10.776356, 2.285673, 16.293695], [4.846573, 2.430091, 16.990583], [4.764126, 5.4438, 17.154713], [7.924751, 2.569675, 17.102496], [10.683239, -0.286582, 17.227543], [12.085999, 3.977543, 19.137934], [6.298075, 3.945196, 19.149319], [9.259407, 1.132527, 19.236497], [3.406819, 1.069183, 19.169622], [3.409819, 4.008797, 19.187988], [0.171615, 0.162371, 0.000127], [10.676751, -0.410648, 21.265746], [10.674211, 2.503257, 21.266547], [3.06815, 3.070125, -0.000978], [3.068261, 6.005273, -0.015726], [1.641308, 1.580191, 2.069657], [10.319297, 1.626154, 2.110014], [10.332687, 4.465419, 2.095376], [4.484648, 4.512091, 1.993958], [7.447976, 1.634039, 2.097457], [3.014031, 3.052447, 4.101842], [3.105018, 5.976343, 4.13724], [5.878486, 3.049044, 4.058352], [8.87904, 0.044816, 4.053338], [8.808948, 2.953285, 4.424774], [2.34354, 1.692518, 14.73079], [10.615543, 4.1959, 15.638817], [4.197161, 4.095688, 14.798597], [6.560173, 2.396971, 14.740892], [8.908203, 0.673214, 14.861781], [4.513374, 2.206435, 12.664455], [3.937101, 6.116922, 12.782676], [9.11151, -1.35758, 12.738729], [8.639516, 2.651949, 12.690418], [10.910821, 0.970476, 12.793233], [9.481852, -3.39443, 10.639744], [8.92205, 0.68487, 10.643906], [2.479855, 1.866578, 10.660003], [10.697756, 2.997833, 10.665827], [4.283325, 4.211971, 10.685185], [8.655912, 2.799537, 8.663231], [2.287163, 3.91432, 8.584242], [4.568337, 2.239104, 8.567766], [3.976763, 6.219944, 8.583105], [9.192206, -1.310247, 8.548453], [10.678185, 3.111365, 6.583033], [4.367532, 4.313913, 6.250095], [6.671296, 2.43717, 6.565053], [9.003602, 0.824311, 6.619786], [2.496326, 1.902599, 6.527398], [4.980547, -0.472129, 17.24798], [10.66358, 5.565858, 17.183267], [7.828242, -0.293013, 17.246227], [2.134237, -0.326326, 16.974473], [7.645105, 5.480436, 17.136321], [6.313177, 1.112883, 19.215324], [9.272361, -1.887252, 19.210443], [6.238754, 6.889335, 19.201984], [9.228253, 3.9965, 19.162206], [9.263748, 6.889988, 19.280782], [6.001949, 3.103274, -0.003745], [7.722609, 5.425464, 21.264238], [4.826713, -0.427815, 21.256415], [8.909848, 5.977991, 0.00609], [6.007746, 0.19103, 0.027091], [7.470909, 4.494018, 2.066431], [4.483418, -1.3004, 2.098394], [4.495888, 1.547777, 2.089788], [7.411469, -1.32373, 2.000353], [4.517279, 7.464576, 2.091519], [8.846363, 5.964124, 4.09874], [6.012501, 0.141091, 4.134553], [11.717574, 5.970225, 4.065307], [5.964052, 5.871403, 4.044148], [2.986363, 0.028956, 4.408614], [8.69962, 4.445365, 14.815616], [4.689902, 0.242944, 14.67372], [6.891182, -1.505509, 14.929898], [9.272687, -3.561515, 14.711414], [6.070135, 6.543769, 14.954566], [10.340957, 5.051935, 12.611087], [6.856728, 0.374406, 12.724673], [6.376867, 4.530816, 12.892404], [2.665835, -0.269311, 12.71849], [5.1012, -1.93879, 12.778095], [6.571742, 2.457984, 10.656318], [6.010803, 6.521914, 10.675449], [8.294868, 4.785061, 10.67552], [4.813983, 0.134752, 10.683959], [7.14644, -1.613061, 10.639554], [2.811019, -0.132297, 8.661803], [5.188817, -1.902854, 8.58619], [10.395963, 5.144784, 8.566146], [6.878676, 0.403926, 8.57916], [6.290013, 4.521597, 8.560678], [4.835368, 0.20064, 6.584006], [7.280926, -1.507822, 6.237535], [3.749835, 8.265743, 6.571315], [6.085201, 6.648078, 6.611591], [8.334167, 4.833511, 6.53678]]}}, {"cell": "Σ5(100) twist boundary with one C", "site": "interstitial, 5 neighbours at 2.13–2.26 Å and the next at 2.94", "energy_from_the_grain_eV": -0.433, "k_mesh": [4, 4, 2], "energy_eV": -1316594.7512625854, "stress_GPa": [[1.0928, 0.0871, 0.0376], [0.0871, 1.0362, 0.3207], [0.0376, 0.3207, -0.3733]], "total_site_moment_bohr_magnetons": 0.0, "start_made_by": "relaxation in the learned potential PET-OMat", "start_angstrom": {"symbols": ["Au", "Au", "Au", "Au", "Au", "Au", "Au", "Au", "Au", "Au", "Au", "Au", "Au", "Au", "Au", "Au", "Au", "Au", "Au", "Au", "Au", "Au", "Au", "Au", "Au", "Au", "Au", "Au", "Au", "Au", "Au", "Au", "Au", "Au", "Au", "Au", "Au", "Au", "Au", "Au", "Au", "Au", "Au", "Au", "Au", "Au", "Au", "Au", "Au", "Au", "Au", "Au", "Au", "Au", "Au", "Au", "Au", "Au", "Au", "Au", "Au", "Au", "Au", "Au", "Au", "Au", "Au", "Au", "Au", "Au", "Au", "Au", "Au", "Au", "Au", "Au", "Au", "Au", "Au", "Au", "Au", "Au", "Au", "Au", "Au", "Au", "Au", "Au", "Au", "Au", "Au", "Au", "Au", "Au", "Au", "Au", "Au", "Au", "Au", "Au", "C"], "cell": [[8.748961, -2.91632, 0.0], [2.91632, 8.748961, 0.0], [1.749792, -0.583264, 21.268301]], "positions": [[10.555814, 2.351989, 17.233678], [4.699463, 2.358507, 16.855233], [4.697234, 5.38777, 17.174757], [7.714179, 2.471729, 17.178673], [10.486539, -0.484612, 17.215208], [11.984444, 3.940312, 19.166911], [6.157175, 3.880442, 19.170319], [9.085577, 0.982369, 19.278108], [3.275881, 1.024122, 19.191446], [3.312596, 3.887109, 19.189925], [0.052527, 0.139496, 0.010285], [10.586163, -0.456947, 21.267144], [10.57719, 2.508742, 21.232226], [2.977423, 3.051149, -0.01544], [2.957454, 5.990854, -0.017905], [1.60451, 1.566719, 2.072382], [10.273689, 1.645954, 2.046005], [10.234743, 4.496778, 2.133439], [4.412538, 4.571114, 1.970352], [7.364989, 1.686741, 1.950155], [3.001245, 3.072897, 4.1142], [3.067583, 5.991748, 4.134823], [5.820197, 3.279023, 4.035305], [8.940632, 0.0277, 3.978949], [8.755916, 3.113145, 4.24755], [2.652558, 1.877059, 14.741745], [10.826731, 3.168557, 14.693899], [4.314632, 4.25052, 14.743775], [6.644111, 2.545182, 14.706165], [9.058106, 0.843033, 15.064575], [4.636636, 2.233237, 12.648181], [4.117324, 6.282235, 12.734826], [9.318143, -1.236718, 12.750169], [8.711481, 2.758435, 12.725395], [11.011375, 1.052285, 12.755623], [9.600848, -3.371764, 10.678132], [9.011291, 0.726954, 10.645284], [2.582778, 1.898154, 10.679302], [10.751886, 3.052632, 10.667503], [4.324365, 4.243711, 10.66467], [8.68744, 2.771631, 8.629334], [2.318604, 3.901339, 8.585651], [4.60651, 2.183277, 8.593847], [4.014266, 6.219133, 8.602096], [9.282442, -1.372002, 8.616477], [10.666586, 3.085669, 6.579443], [4.294003, 4.322992, 6.294617], [6.554556, 2.397953, 6.549465], [9.035223, 0.658714, 6.677345], [2.583895, 1.864273, 6.560826], [4.718503, -0.549508, 17.235373], [10.539724, 5.277486, 16.861757], [7.612177, -0.434903, 17.177322], [1.86925, -0.463119, 17.18666], [7.581233, 5.372056, 17.216268], [6.153176, 1.032315, 19.162243], [9.079589, -1.963354, 19.192909], [6.171064, 6.818529, 19.281101], [9.118901, 3.977045, 19.17642], [9.15425, 6.836616, 19.207375], [5.892167, 3.117791, -0.051119], [7.682594, 5.443687, 21.278593], [4.74766, -0.423333, 21.271054], [8.819109, 5.994392, 0.01433], [5.886184, 0.157982, 0.002299], [7.388897, 4.600957, 2.032863], [4.47492, -1.144487, 2.171894], [4.468658, 1.657253, 2.073109], [7.348241, -1.308352, 2.020434], [4.435696, 7.476792, 2.044633], [8.797073, 6.106168, 4.149962], [6.082993, 0.361162, 4.174542], [11.686157, 5.959345, 4.086199], [5.915168, 6.056017, 4.013276], [2.985727, 0.118124, 4.394154], [8.483917, 4.782573, 14.748167], [4.993131, 0.247933, 14.690186], [7.230069, -1.580988, 14.748834], [9.562101, -3.275821, 14.709031], [6.143017, 6.67377, 15.06711], [10.466949, 5.146505, 12.652747], [7.026813, 0.446903, 12.721029], [6.400588, 4.583971, 12.745338], [2.888558, -0.163361, 12.733099], [5.184723, -1.879947, 12.760899], [6.666807, 2.467218, 10.649405], [6.104392, 6.531958, 10.64607], [8.405545, 4.79879, 10.666167], [4.925558, 0.127222, 10.678812], [7.258134, -1.601361, 10.670659], [2.879431, -0.158328, 8.669245], [5.247062, -1.959398, 8.612213], [10.466056, 5.092087, 8.607988], [6.922749, 0.372563, 8.60435], [6.320552, 4.445441, 8.560678], [4.843444, 0.035522, 6.585336], [7.292625, -1.717491, 6.395935], [3.817889, 8.222889, 6.55596], [6.086449, 6.537841, 6.653343], [8.348051, 4.789741, 6.529611], [7.822182, 1.429324, 5.126769]]}, "relaxed_by_dft_angstrom": {"symbols": ["Au", "Au", "Au", "Au", "Au", "Au", "Au", "Au", "Au", "Au", "Au", "Au", "Au", "Au", "Au", "Au", "Au", "Au", "Au", "Au", "Au", "Au", "Au", "Au", "Au", "Au", "Au", "Au", "Au", "Au", "Au", "Au", "Au", "Au", "Au", "Au", "Au", "Au", "Au", "Au", "Au", "Au", "Au", "Au", "Au", "Au", "Au", "Au", "Au", "Au", "Au", "Au", "Au", "Au", "Au", "Au", "Au", "Au", "Au", "Au", "Au", "Au", "Au", "Au", "Au", "Au", "Au", "Au", "Au", "Au", "Au", "Au", "Au", "Au", "Au", "Au", "Au", "Au", "Au", "Au", "Au", "Au", "Au", "Au", "Au", "Au", "Au", "Au", "Au", "Au", "Au", "Au", "Au", "Au", "Au", "Au", "Au", "Au", "Au", "Au", "C"], "cell": [[8.748961, -2.91632, 0.0], [2.91632, 8.748961, 0.0], [1.749792, -0.583264, 21.268301]], "positions": [[10.551638, 2.363053, 17.237625], [4.707355, 2.365308, 16.86427], [4.690089, 5.40215, 17.173602], [7.71199, 2.480943, 17.182964], [10.485068, -0.465676, 17.217266], [11.983233, 3.949466, 19.164554], [6.153723, 3.886298, 19.176621], [9.078473, 0.992538, 19.281025], [3.28219, 1.03662, 19.188029], [3.311706, 3.893248, 19.189416], [0.052006, 0.142932, 0.001736], [10.580937, -0.457972, 21.262683], [10.574834, 2.501878, 21.232231], [2.973221, 3.049568, -0.008733], [2.954609, 5.987241, -0.015984], [1.599374, 1.554775, 2.063925], [10.253203, 1.636353, 2.058723], [10.239203, 4.491392, 2.116767], [4.401325, 4.56384, 1.974815], [7.360727, 1.671735, 1.952221], [2.979738, 3.07853, 4.120767], [3.065964, 5.981668, 4.133022], [5.784674, 3.262616, 4.04019], [8.931423, -0.017591, 3.987548], [8.777057, 3.119023, 4.243491], [2.652082, 1.864137, 14.750621], [10.827844, 3.160342, 14.695205], [4.315093, 4.241439, 14.74684], [6.640334, 2.538913, 14.709179], [9.053229, 0.841481, 15.060898], [4.634466, 2.223745, 12.652619], [4.112776, 6.274841, 12.731701], [9.317106, -1.236905, 12.757671], [8.712368, 2.749516, 12.731362], [11.013158, 1.044846, 12.758092], [9.598221, -3.364793, 10.681623], [9.016867, 0.732062, 10.647264], [2.583763, 1.898505, 10.683648], [10.751366, 3.057005, 10.662514], [4.329852, 4.245819, 10.675402], [8.684871, 2.773202, 8.627327], [2.335052, 3.911441, 8.591779], [4.621042, 2.198002, 8.605957], [4.019978, 6.225877, 8.602168], [9.285688, -1.357652, 8.613186], [10.669996, 3.109995, 6.585853], [4.303047, 4.338062, 6.29926], [6.566, 2.417878, 6.555868], [9.074031, 0.668595, 6.664612], [2.598391, 1.866445, 6.566767], [4.726766, -0.549423, 17.234834], [10.54089, 5.285404, 16.865427], [7.614747, -0.432639, 17.175995], [1.881823, -0.442131, 17.174743], [7.570241, 5.373802, 17.216362], [6.154384, 1.033569, 19.162574], [9.083969, -1.957115, 19.184922], [6.164497, 6.829259, 19.27685], [9.115946, 3.976176, 19.182842], [9.154719, 6.824664, 19.196305], [5.879644, 3.107132, -0.034561], [7.673525, 5.430293, 21.27141], [4.745728, -0.432071, 21.257319], [8.815678, 5.987643, 0.012697], [5.875555, 0.147855, -0.00703], [7.384031, 4.57274, 2.037643], [4.457891, -1.177835, 2.156484], [4.455176, 1.628871, 2.079948], [7.340404, -1.306268, 2.014372], [4.439887, 7.471426, 2.040075], [8.796212, 6.099782, 4.136665], [6.078161, 0.351892, 4.170606], [11.679217, 5.934253, 4.080197], [5.911865, 6.031303, 4.022337], [2.998408, 0.111358, 4.387711], [8.485824, 4.778125, 14.752048], [4.991823, 0.237113, 14.68782], [7.227484, -1.586527, 14.747083], [9.55284, -3.284097, 14.706537], [6.14053, 6.66518, 15.056841], [10.463107, 5.135925, 12.651967], [7.0234, 0.443731, 12.720127], [6.403428, 4.582668, 12.752332], [2.883767, -0.169675, 12.732821], [5.185657, -1.883062, 12.752929], [6.670564, 2.476569, 10.660295], [6.104905, 6.540924, 10.64897], [8.407328, 4.802024, 10.662322], [4.931182, 0.132919, 10.672226], [7.26452, -1.596069, 10.67441], [2.878331, -0.150298, 8.673507], [5.258991, -1.941545, 8.610869], [10.473577, 5.109821, 8.605108], [6.940659, 0.382378, 8.59771], [6.322772, 4.473127, 8.567465], [4.85201, 0.066917, 6.594378], [7.287742, -1.720807, 6.389771], [3.832765, 8.234392, 6.553937], [6.110483, 6.565799, 6.643761], [8.345129, 4.790161, 6.52884], [7.818833, 1.435193, 5.127716]]}}, {"cell": "Σ5(100) twist boundary with one C", "site": "interstitial, 5 neighbours at 2.08–2.25 Å and the next at 2.81", "energy_from_the_grain_eV": -0.29, "k_mesh": [4, 4, 2], "energy_eV": -1316594.6034502895, "stress_GPa": [[1.0978, -0.0047, -0.3315], [-0.0047, 1.0772, -0.0505], [-0.3315, -0.0505, -0.4742]], "total_site_moment_bohr_magnetons": 0.0, "start_made_by": "relaxation in the learned potential PET-OMat", "start_angstrom": {"symbols": ["Au", "Au", "Au", "Au", "Au", "Au", "Au", "Au", "Au", "Au", "Au", "Au", "Au", "Au", "Au", "Au", "Au", "Au", "Au", "Au", "Au", "Au", "Au", "Au", "Au", "Au", "Au", "Au", "Au", "Au", "Au", "Au", "Au", "Au", "Au", "Au", "Au", "Au", "Au", "Au", "Au", "Au", "Au", "Au", "Au", "Au", "Au", "Au", "Au", "Au", "Au", "Au", "Au", "Au", "Au", "Au", "Au", "Au", "Au", "Au", "Au", "Au", "Au", "Au", "Au", "Au", "Au", "Au", "Au", "Au", "Au", "Au", "Au", "Au", "Au", "Au", "Au", "Au", "Au", "Au", "Au", "Au", "Au", "Au", "Au", "Au", "Au", "Au", "Au", "Au", "Au", "Au", "Au", "Au", "Au", "Au", "Au", "Au", "Au", "Au", "C"], "cell": [[8.748961, -2.91632, 0.0], [2.91632, 8.748961, 0.0], [1.749792, -0.583264, 21.268301]], "positions": [[10.833315, 2.26227, 17.166163], [4.73891, 2.354458, 16.885008], [4.968247, 5.290866, 17.192249], [7.886406, 2.464735, 17.127986], [10.644507, -0.537778, 17.279889], [12.159767, 3.83029, 19.189446], [6.367535, 3.813799, 19.170204], [9.246715, 0.949248, 19.273119], [3.427354, 0.93792, 19.205905], [3.486659, 3.822689, 19.230634], [0.172533, 0.039333, 0.048458], [10.698105, -0.548719, 21.287484], [10.695371, 2.353534, 21.295797], [3.099009, 2.965816, 0.018898], [3.087782, 5.883102, 0.027431], [1.648614, 1.484177, 2.102273], [10.318324, 1.511851, 2.119975], [10.3347, 4.352153, 2.122607], [4.500225, 4.426174, 2.022287], [7.462, 1.528965, 2.119545], [3.040122, 2.998987, 4.097634], [3.093054, 5.893352, 4.140702], [5.888197, 2.968802, 4.0671], [8.904873, -0.04525, 4.098034], [8.798962, 2.915715, 4.43812], [2.473738, 1.948594, 14.683723], [10.60705, 3.277895, 14.678699], [4.11821, 4.303824, 14.801146], [6.532409, 2.534138, 14.738733], [9.036446, 0.888412, 15.05712], [4.514591, 2.31027, 12.651705], [3.934015, 6.357298, 12.713755], [9.115642, -1.15135, 12.759831], [8.564494, 2.801834, 12.675762], [10.896645, 1.128558, 12.729136], [9.473287, -3.243412, 10.621539], [8.907422, 0.828399, 10.629484], [2.451087, 2.011462, 10.656896], [10.655721, 3.175137, 10.650082], [4.216562, 4.334226, 10.633837], [8.653649, 2.906391, 8.651918], [2.271731, 4.03184, 8.559251], [4.55092, 2.343647, 8.550428], [3.949279, 6.334443, 8.568121], [9.178141, -1.186925, 8.55742], [10.667803, 3.224209, 6.568961], [4.362821, 4.362296, 6.236551], [6.668261, 2.536031, 6.598678], [8.984127, 0.914341, 6.606237], [2.468346, 1.983108, 6.537187], [4.874624, -0.516749, 17.279304], [10.728453, 5.1491, 17.022037], [7.825103, -0.469269, 17.272268], [2.015723, -0.518577, 17.130359], [7.815453, 5.354211, 17.252158], [6.322106, 0.993911, 19.241185], [9.236135, -2.056904, 19.265298], [6.296285, 6.755753, 19.307432], [9.287408, 3.835177, 19.24573], [9.276143, 6.770781, 19.38779], [6.023087, 2.984838, 0.034972], [7.76657, 5.293973, 21.331241], [4.830958, -0.519689, 21.318507], [8.933554, 5.840964, 0.065814], [6.025825, 0.085461, 0.065515], [7.484616, 4.394926, 2.113178], [4.478896, -1.375981, 2.142282], [4.505852, 1.463217, 2.114544], [7.419683, -1.408362, 2.03046], [4.53079, 7.362055, 2.124945], [8.863056, 5.923494, 4.100265], [6.022556, 0.075766, 4.142385], [11.7095, 5.875267, 4.069287], [5.976055, 5.797177, 4.096525], [2.959083, 0.005705, 4.440845], [8.214154, 4.805106, 14.611958], [4.730777, 0.296963, 14.680592], [7.048819, -1.512687, 14.739943], [9.46827, -3.23543, 14.721377], [5.955137, 6.65633, 14.919856], [10.33895, 5.236177, 12.638414], [6.844429, 0.520236, 12.71067], [6.187771, 4.634269, 12.696297], [2.7166, -0.067761, 12.658435], [5.02988, -1.796742, 12.702241], [6.561927, 2.580722, 10.621382], [5.974875, 6.660858, 10.618808], [8.288297, 4.921596, 10.643399], [4.816161, 0.256787, 10.637037], [7.142983, -1.490127, 10.643046], [2.8148, -0.005003, 8.648596], [5.184385, -1.799642, 8.56205], [10.381073, 5.263869, 8.557002], [6.867865, 0.503496, 8.5734], [6.261809, 4.640034, 8.547555], [4.836924, 0.302295, 6.565837], [7.274838, -1.469881, 6.240934], [3.745942, 8.376156, 6.602164], [6.064705, 6.749723, 6.606442], [8.301518, 4.89931, 6.537628], [6.405591, -1.963603, 16.672645]]}, "relaxed_by_dft_angstrom": {"symbols": ["Au", "Au", "Au", "Au", "Au", "Au", "Au", "Au", "Au", "Au", "Au", "Au", "Au", "Au", "Au", "Au", "Au", "Au", "Au", "Au", "Au", "Au", "Au", "Au", "Au", "Au", "Au", "Au", "Au", "Au", "Au", "Au", "Au", "Au", "Au", "Au", "Au", "Au", "Au", "Au", "Au", "Au", "Au", "Au", "Au", "Au", "Au", "Au", "Au", "Au", "Au", "Au", "Au", "Au", "Au", "Au", "Au", "Au", "Au", "Au", "Au", "Au", "Au", "Au", "Au", "Au", "Au", "Au", "Au", "Au", "Au", "Au", "Au", "Au", "Au", "Au", "Au", "Au", "Au", "Au", "Au", "Au", "Au", "Au", "Au", "Au", "Au", "Au", "Au", "Au", "Au", "Au", "Au", "Au", "Au", "Au", "Au", "Au", "Au", "Au", "C"], "cell": [[8.748961, -2.91632, 0.0], [2.91632, 8.748961, 0.0], [1.749792, -0.583264, 21.268301]], "positions": [[10.79208, 2.236863, 17.176536], [4.758347, 2.350112, 16.897021], [4.926149, 5.307177, 17.20113], [7.854281, 2.446426, 17.144077], [10.636861, -0.559503, 17.274088], [12.141887, 3.810555, 19.204696], [6.338606, 3.815232, 19.178818], [9.2364, 0.948267, 19.283], [3.41972, 0.934629, 19.206919], [3.468414, 3.810063, 19.240772], [0.169, 0.037772, 0.04571], [10.691151, -0.546898, 21.292993], [10.681293, 2.359167, 21.300265], [3.096287, 2.964341, 0.03178], [3.084893, 5.878029, 0.040368], [1.649538, 1.48795, 2.108345], [10.322216, 1.514516, 2.124951], [10.340902, 4.354913, 2.121011], [4.510248, 4.42502, 2.032388], [7.466872, 1.535695, 2.131771], [3.045248, 3.001437, 4.098827], [3.104044, 5.896672, 4.145181], [5.890156, 2.96702, 4.075597], [8.909214, -0.041512, 4.103895], [8.80767, 2.921239, 4.435394], [2.49024, 1.944967, 14.680945], [10.63256, 3.275994, 14.688931], [4.132552, 4.288389, 14.803665], [6.543488, 2.548415, 14.728936], [9.037871, 0.8864, 15.058991], [4.518232, 2.312669, 12.639474], [3.946627, 6.356822, 12.721419], [9.149007, -1.14396, 12.733092], [8.582223, 2.807753, 12.670006], [10.901894, 1.137374, 12.728761], [9.473035, -3.238199, 10.630497], [8.914154, 0.835426, 10.615775], [2.461946, 2.016485, 10.645053], [10.662204, 3.177477, 10.645189], [4.22032, 4.337544, 10.63352], [8.64145, 2.914185, 8.65441], [2.265064, 4.03682, 8.552638], [4.540813, 2.345102, 8.542252], [3.945455, 6.337344, 8.576698], [9.171422, -1.187969, 8.552429], [10.662096, 3.226492, 6.571697], [4.357056, 4.362076, 6.241021], [6.660775, 2.536001, 6.60413], [8.971802, 0.921114, 6.610043], [2.453506, 1.979028, 6.53107], [4.877932, -0.543721, 17.256804], [10.740582, 5.111848, 17.0244], [7.824295, -0.471715, 17.287883], [2.021661, -0.528518, 17.139387], [7.765989, 5.346151, 17.228357], [6.298981, 0.985469, 19.232937], [9.217457, -2.069605, 19.260351], [6.292894, 6.75615, 19.310348], [9.263386, 3.856531, 19.233049], [9.252449, 6.7724, 19.404464], [6.01235, 2.978941, 0.035517], [7.751555, 5.288677, 21.331927], [4.82349, -0.511792, 21.326805], [8.927648, 5.843305, 0.066491], [6.027156, 0.086879, 0.064458], [7.487254, 4.394068, 2.113828], [4.486471, -1.379557, 2.133356], [4.510691, 1.460862, 2.121728], [7.430155, -1.405126, 2.030752], [4.539143, 7.366237, 2.135139], [8.875263, 5.921357, 4.093096], [6.026185, 0.072527, 4.142541], [11.716736, 5.878575, 4.069573], [5.992199, 5.79708, 4.099644], [2.974417, 0.004941, 4.434122], [8.240422, 4.802773, 14.604713], [4.766655, 0.321868, 14.675693], [7.086001, -1.468764, 14.696874], [9.46995, -3.221289, 14.722392], [5.968219, 6.660523, 14.932697], [10.349531, 5.233321, 12.644867], [6.866204, 0.537863, 12.682087], [6.199495, 4.641957, 12.70238], [2.731344, -0.07411, 12.66736], [5.036932, -1.786644, 12.708713], [6.557705, 2.590613, 10.616662], [5.975278, 6.661927, 10.622503], [8.296324, 4.928824, 10.649591], [4.815015, 0.255822, 10.633986], [7.147573, -1.490088, 10.64163], [2.800225, -0.006184, 8.650779], [5.175024, -1.795736, 8.567166], [10.37337, 5.26549, 8.556286], [6.863032, 0.502795, 8.578767], [6.256527, 4.644042, 8.551795], [4.832741, 0.302168, 6.569768], [7.266014, -1.472344, 6.243248], [3.736213, 8.367964, 6.601691], [6.057572, 6.751842, 6.608579], [8.291899, 4.903741, 6.533681], [6.4468, -2.008813, 16.598139]]}}], "run_times": ["r²SCAN equation of state in the DFT code (1 atoms): 14 s on 16 vCPUs (Intel Xeon).", "vibrations with the learned potential PET-OMat (108 atoms): 68 s on 16 vCPUs (Intel Xeon).", "search for sites, and vibrations, with the learned potential PET-OMat, 4 runs (96 to 108 atoms): 198 to 334 s each on 16 vCPUs (AMD EPYC).", "r²SCAN relaxation, 8 runs (96 to 109 atoms): 155 to 459 s each on 16 vCPUs (AMD EPYC, Intel Xeon).", "search for the boundary's structure with the learned potential PET-OMat, 3 runs (96 to 100 atoms): 54 to 71 s each on 16 vCPUs (AMD EPYC, Intel Xeon).", "r²SCAN relaxation, 7 runs (96 to 101 atoms): 173 to 922 s each on 60 vCPUs (AMD EPYC)."]}